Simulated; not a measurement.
{"series": "Added O atoms in amorphous In–Ga–Zn oxides with In:Zn = 1:1", "what_changes": "Ga's share of the cations, and the rate of cooling where the members' names differ in it", "about": "These values are gathered from the members' own records, and the series may have further members that aren't given here. A pair of members is compared in the methods that have both. The methods disagree on it if two put it in opposite orders, each by more than any stated margin, and it's otherwise too close to tell if one is within that margin. Signs are counted likewise. A percentage is null where the mean size is within the margin. Agreement between methods doesn't show that they're right.", "quantities": [{"quantity": "the mean over sites of the barrier of the lowest hop found at charge −2 (the spare oxide ion moves on), in eV", "methods_and_checks": ["Plane-wave PAW DFT in our DFT code, in periodic amorphous cells of about 72 metal atoms that a learned potential quenched and r²SCAN relaxed. r²SCAN found the structures, and the hybrids are single points there. DD-PBE0 has 1/ε∞ of exact exchange, and HISS is a double range-separated hybrid. Each site is an O that was chosen at random, apart from its cell's others. \"HSE06, relaxed\" is no single point, but has each structure converged again in HSE06. At each charge DFT relaxed starting structures about the site. Where a first round of those gave a form of the wanted sort, with an even number of electrons, a learned potential proposed more. The lowest form of that sort was taken, which needn't be the lowest in the cell. Where hops were searched, it then settled, step by step, into any lower minimum that it reaches with its charge kept, either over less than 0.2 eV or, if that minimum is no hop away, by a way no higher than its lowest hop. The film wasn't annealed about it. At −2 the added O is an oxide ion like the rest, and is taken to be the one that is left over when all O are matched to the perfect film's sites by the least movement. At 0 two O are bonded, as a peroxide. The first starts lay within about 3.5 Å of the chosen O, and were followed wherever they relaxed to. The charge −1, which has one hole within 4.2 Å of the added O, was searched from their forms. A single hole counts as trapped if two atoms have at least 0.45 of its spin in r²SCAN, by Hirshfeld's moments. r²SCAN tends to spread a hole, and to distort the film too little about it. It may find none where a hybrid would, and the hybrids' single points may bind one too weakly. That, or a missed form, would make the correlation energy U too low. So a hole was also relaxed in HSE06 directly, with the metals pushed back from one O near the defect, and the spin set there. It began from r²SCAN's lowest minimum, or from the form with no hole, and r²SCAN's starts may include its result. In \"HSE06, relaxed\", levels and comparisons between sites take the lower of the two forms, unless that hole went over 4.2 Å away. Where it's over 0.1 eV the lower, those comparisons leave out the other methods' values that involve this charge, as a film's means always do. They leave out those values in every method where HSE06's hole didn't stay at the defect, and r²SCAN's lies over 0.2 eV above one that spread or went elsewhere. A hop moves the defect by over 1.5 Å, or changes which anions are bonded to each other. It keeps its charge all the way, and in r²SCAN has a barrier back of at least 0.15 eV. Ways on which the charge leaves for a band weren't aimed at, and don't count. An oxide ion often moves by pushing on the next, so any O within 3 Å of it may make that move. But where the spare's own place moves no more than 1.5 Å, it's called a rearrangement, and isn't ranked among the ion's hops. A peroxide's paths were searched without spin, so a lower one on which its two holes part would be missed. A hop's barrier is r²SCAN's highest saddle over the start, with no zero-point energy or correction for images. Where it has several, those within 0.1 eV of that one were tested too, and some lower ones, as where its prefactor is large. So was every saddle at which a peroxide's bond is over 1.6 Å long, or shared with a third O, as the hybrids raise those. Its rate adds the waiting time over any of them that lengthens the wait by a quarter or more in some method. An untested one may still be the slowest. A rate is along that one way, and counts no time in any minimum but the start. A hop's end may fall further. A single hop may be undone, so these aren't the activation energies of diffusion. A hop is a site's lowest of its sort in r²SCAN, even where the defect would sooner ionise. A site has no value where none of that sort was converged, and may have none where its search suggests a lower one, so those that have one needn't be typical. Nor has it one in a method in which the hop is shallow, with a filled level at its start or a counted saddle over the conduction edge or within 0.3 eV of it. Of a site's hops that end with the same sort of bonds among anions, only the lowest counts, and none does where a lower way was left unjoined. Two sites that lead to one form and hop count once. The methods share their sites, so they can agree on a difference that is only the sites' scatter. At 14 sites of seven such defects in two compositions, r²SCAN's search was repeated with about twice the starts and paths. Two, of F and Cl in an O's place, found lower starts and hadn't ended. Of the others' 14 lowest barriers, eight stayed within 0.05 eV, and six fell, by 3 to 23%, so a lower hop is often missed. Converged again in cells four times as large, in r²SCAN at the lower cutoff, 13 barriers moved by 0.06 eV (root mean square; 4% of their mean), and one of them by about 20%. Another, which moves 26 atoms, didn't converge there. At the same structures, 94 r²SCAN barriers, none of them O₂'s, differed in VASP by 0.05 eV (root mean square; 4% of their mean), and the oxide ion's by 9%. Against the RPA at the same structures, 131 barriers of F, Cl, N₂ and the oxide ion differed by 8% in r²SCAN, 4% in HSE06, 5% in DD-PBE0 and 14% in HISS (root mean squares, over their mean of 1.3 eV). But 31 of a peroxide were on average 5% under the RPA's in r²SCAN, and 28% over it in HSE06, 33% in DD-PBE0 and 55% in HISS. These defects' prefactors weren't tested, and nor was the harmonic approximation. We know of no measured barrier or rate that is surely this defect's, so these values are unchecked."], "members": [{"member": "In:Ga:Zn = 1:0:1, cooled at 10 K/ps", "note": "Over 10 of 14 sites, with a standard error of about 0.08. Those that have it needn't be typical. At 7 of them, in some method and with electrons at the conduction edge, the defect may sooner change its charge.", "r²SCAN": 0.75, "HSE06": 0.77, "DD-PBE0": 0.78, "HISS": 0.8, "HSE06, relaxed": 0.77}, {"member": "In:Ga:Zn = 2:1:2, cooled at 10 K/ps", "note": "Over 11 of 14 sites, with a standard error of about 0.08. At 2 of them, in some method and with electrons at the conduction edge, the defect may sooner change its charge.", "r²SCAN": 0.6, "HSE06": 0.61, "DD-PBE0": 0.61, "HISS": 0.64, "HSE06, relaxed": 0.6}, {"member": "In:Ga:Zn = 1:1:1, cooled at 10 K/ps", "note": "Over 25 of 32 sites, with a standard error of about 0.06. At 4 of them, in some method and with electrons at the conduction edge, the defect may sooner change its charge.", "r²SCAN": 0.83, "HSE06": 0.87, "DD-PBE0": 0.89, "HISS": 0.96, "HSE06, relaxed": 0.87}, {"member": "In:Ga:Zn = 1:2:1, cooled at 10 K/ps", "note": "Over 14 of 16 sites, with a standard error of about 0.10. At 1 of them, in some method and with electrons at the conduction edge, the defect may sooner change its charge.", "r²SCAN": 0.81, "HSE06": 0.87, "DD-PBE0": 0.89, "HISS": 0.97, "HSE06, relaxed": 0.87}, {"member": "In:Ga:Zn = 1:4:1, cooled at 10 K/ps", "note": "Over 15 of 16 sites, with a standard error of about 0.09. At 1 of them, in some method and with electrons at the conduction edge, the defect may sooner change its charge.", "r²SCAN": 0.82, "HSE06": 0.87, "DD-PBE0": 0.9, "HISS": 0.99, "HSE06, relaxed": 0.87}], "agreement": {"margin": 0.13, "all methods": {"on_each_member's_sign": {"agree": 5, "disagree": 0}, "on_each_pair's_order": {"agree": 4, "disagree": 0, "too_close_to_tell": 6}}, "HSE06 against r²SCAN": {"on_each_member's_sign": {"agree": 5, "disagree": 0}, "on_each_pair's_order": {"agree": 4, "disagree": 0, "too_close_to_tell": 6}, "mean_difference": 0.036, "mean_absolute_difference_as_percent_of_the_mean_size": 4.7, "mean_absolute_difference_in_changes_between_members_as_percent_of_their_mean_size": null}, "DD-PBE0 against r²SCAN": {"on_each_member's_sign": {"agree": 5, "disagree": 0}, "on_each_pair's_order": {"agree": 4, "disagree": 0, "too_close_to_tell": 6}, "mean_difference": 0.052, "mean_absolute_difference_as_percent_of_the_mean_size": 6.8, "mean_absolute_difference_in_changes_between_members_as_percent_of_their_mean_size": null}, "HISS against r²SCAN": {"on_each_member's_sign": {"agree": 5, "disagree": 0}, "on_each_pair's_order": {"agree": 4, "disagree": 0, "too_close_to_tell": 6}, "mean_difference": 0.11, "mean_absolute_difference_as_percent_of_the_mean_size": 14.4, "mean_absolute_difference_in_changes_between_members_as_percent_of_their_mean_size": null}, "HSE06, relaxed against r²SCAN": {"on_each_member's_sign": {"agree": 5, "disagree": 0}, "on_each_pair's_order": {"agree": 4, "disagree": 0, "too_close_to_tell": 6}, "mean_difference": 0.034, "mean_absolute_difference_as_percent_of_the_mean_size": 4.5, "mean_absolute_difference_in_changes_between_members_as_percent_of_their_mean_size": null}}}, {"quantity": "the mean over sites of log10 of the rate per second of the lowest hop found at charge −2 (the spare oxide ion moves on), at 400 °C", "methods_and_checks": ["Plane-wave PAW DFT in our DFT code, in periodic amorphous cells of about 72 metal atoms that a learned potential quenched and r²SCAN relaxed. r²SCAN found the structures, and the hybrids are single points there. DD-PBE0 has 1/ε∞ of exact exchange, and HISS is a double range-separated hybrid. Each site is an O that was chosen at random, apart from its cell's others. \"HSE06, relaxed\" is no single point, but has each structure converged again in HSE06. At each charge DFT relaxed starting structures about the site. Where a first round of those gave a form of the wanted sort, with an even number of electrons, a learned potential proposed more. The lowest form of that sort was taken, which needn't be the lowest in the cell. Where hops were searched, it then settled, step by step, into any lower minimum that it reaches with its charge kept, either over less than 0.2 eV or, if that minimum is no hop away, by a way no higher than its lowest hop. The film wasn't annealed about it. At −2 the added O is an oxide ion like the rest, and is taken to be the one that is left over when all O are matched to the perfect film's sites by the least movement. At 0 two O are bonded, as a peroxide. The first starts lay within about 3.5 Å of the chosen O, and were followed wherever they relaxed to. The charge −1, which has one hole within 4.2 Å of the added O, was searched from their forms. A single hole counts as trapped if two atoms have at least 0.45 of its spin in r²SCAN, by Hirshfeld's moments. r²SCAN tends to spread a hole, and to distort the film too little about it. It may find none where a hybrid would, and the hybrids' single points may bind one too weakly. That, or a missed form, would make the correlation energy U too low. So a hole was also relaxed in HSE06 directly, with the metals pushed back from one O near the defect, and the spin set there. It began from r²SCAN's lowest minimum, or from the form with no hole, and r²SCAN's starts may include its result. In \"HSE06, relaxed\", levels and comparisons between sites take the lower of the two forms, unless that hole went over 4.2 Å away. Where it's over 0.1 eV the lower, those comparisons leave out the other methods' values that involve this charge, as a film's means always do. They leave out those values in every method where HSE06's hole didn't stay at the defect, and r²SCAN's lies over 0.2 eV above one that spread or went elsewhere. A hop moves the defect by over 1.5 Å, or changes which anions are bonded to each other. It keeps its charge all the way, and in r²SCAN has a barrier back of at least 0.15 eV. Ways on which the charge leaves for a band weren't aimed at, and don't count. An oxide ion often moves by pushing on the next, so any O within 3 Å of it may make that move. But where the spare's own place moves no more than 1.5 Å, it's called a rearrangement, and isn't ranked among the ion's hops. A peroxide's paths were searched without spin, so a lower one on which its two holes part would be missed. A hop's barrier is r²SCAN's highest saddle over the start, with no zero-point energy or correction for images. Where it has several, those within 0.1 eV of that one were tested too, and some lower ones, as where its prefactor is large. So was every saddle at which a peroxide's bond is over 1.6 Å long, or shared with a third O, as the hybrids raise those. Its rate adds the waiting time over any of them that lengthens the wait by a quarter or more in some method. An untested one may still be the slowest. A rate is along that one way, and counts no time in any minimum but the start. A hop's end may fall further. A single hop may be undone, so these aren't the activation energies of diffusion. A hop is a site's lowest of its sort in r²SCAN, even where the defect would sooner ionise. A site has no value where none of that sort was converged, and may have none where its search suggests a lower one, so those that have one needn't be typical. Nor has it one in a method in which the hop is shallow, with a filled level at its start or a counted saddle over the conduction edge or within 0.3 eV of it. Of a site's hops that end with the same sort of bonds among anions, only the lowest counts, and none does where a lower way was left unjoined. Rates are from harmonic transition-state theory with quantum modes and no thermal expansion, times Skodje and Truhlar's tunnelling factor for a parabolic barrier. A prefactor is one saddle's rate divided by exp(−barrier/kT), so it includes the zero-point energy, which the barrier leaves out. Every method's rate has r²SCAN's prefactor, in which any other mode within 15 cm⁻¹ of zero counts as 15. Two sites that lead to one form and hop count once. The methods share their sites, so they can agree on a difference that is only the sites' scatter. At 14 sites of seven such defects in two compositions, r²SCAN's search was repeated with about twice the starts and paths. Two, of F and Cl in an O's place, found lower starts and hadn't ended. Of the others' 14 lowest barriers, eight stayed within 0.05 eV, and six fell, by 3 to 23%, so a lower hop is often missed. Converged again in cells four times as large, in r²SCAN at the lower cutoff, 13 barriers moved by 0.06 eV (root mean square; 4% of their mean), and one of them by about 20%. Another, which moves 26 atoms, didn't converge there. At the same structures, 94 r²SCAN barriers, none of them O₂'s, differed in VASP by 0.05 eV (root mean square; 4% of their mean), and the oxide ion's by 9%. Against the RPA at the same structures, 131 barriers of F, Cl, N₂ and the oxide ion differed by 8% in r²SCAN, 4% in HSE06, 5% in DD-PBE0 and 14% in HISS (root mean squares, over their mean of 1.3 eV). But 31 of a peroxide were on average 5% under the RPA's in r²SCAN, and 28% over it in HSE06, 33% in DD-PBE0 and 55% in HISS. These defects' prefactors weren't tested, and nor was the harmonic approximation. We know of no measured barrier or rate that is surely this defect's, so these values are unchecked."], "members": [{"member": "In:Ga:Zn = 1:0:1, cooled at 10 K/ps", "note": "Over 10 of 14 sites, with a standard error of about 0.56. Those that have it needn't be typical. At 7 of them, in some method and with electrons at the conduction edge, the defect may sooner change its charge.", "r²SCAN": 7.1, "HSE06": 7.0, "DD-PBE0": 7.0, "HISS": 6.8, "HSE06, relaxed": 7.0}, {"member": "In:Ga:Zn = 2:1:2, cooled at 10 K/ps", "note": "Over 11 of 14 sites, with a standard error of about 0.65. At 2 of them, in some method and with electrons at the conduction edge, the defect may sooner change its charge.", "r²SCAN": 8.4, "HSE06": 8.4, "DD-PBE0": 8.3, "HISS": 8.1, "HSE06, relaxed": 8.4}, {"member": "In:Ga:Zn = 1:1:1, cooled at 10 K/ps", "note": "Over 25 of 32 sites, with a standard error of about 0.45. At 4 of them, in some method and with electrons at the conduction edge, the defect may sooner change its charge.", "r²SCAN": 7.1, "HSE06": 6.8, "DD-PBE0": 6.6, "HISS": 6.1, "HSE06, relaxed": 6.8}, {"member": "In:Ga:Zn = 1:2:1, cooled at 10 K/ps", "note": "Over 14 of 16 sites, with a standard error of about 0.64. At 1 of them, in some method and with electrons at the conduction edge, the defect may sooner change its charge.", "r²SCAN": 7.3, "HSE06": 6.9, "DD-PBE0": 6.7, "HISS": 6.1, "HSE06, relaxed": 6.9}, {"member": "In:Ga:Zn = 1:4:1, cooled at 10 K/ps", "note": "Over 15 of 16 sites, with a standard error of about 0.68. At 1 of them, in some method and with electrons at the conduction edge, the defect may sooner change its charge. At 1 of the 16 sites the hop is too fast for the theory in some method, and the mean takes its formula's rate all the same, up to kT/h.", "r²SCAN": 6.8, "HSE06": 6.4, "DD-PBE0": 6.2, "HISS": 5.5, "HSE06, relaxed": 6.5}], "agreement": {"margin": 0.96, "all methods": {"on_each_member's_sign": {"agree": 5, "disagree": 0}, "on_each_pair's_order": {"agree": 4, "disagree": 0, "too_close_to_tell": 6}}, "HSE06 against r²SCAN": {"on_each_member's_sign": {"agree": 5, "disagree": 0}, "on_each_pair's_order": {"agree": 4, "disagree": 0, "too_close_to_tell": 6}, "mean_difference": -0.24, "mean_absolute_difference_as_percent_of_the_mean_size": 3.3, "mean_absolute_difference_in_changes_between_members_as_percent_of_their_mean_size": null}, "DD-PBE0 against r²SCAN": {"on_each_member's_sign": {"agree": 5, "disagree": 0}, "on_each_pair's_order": {"agree": 4, "disagree": 0, "too_close_to_tell": 6}, "mean_difference": -0.38, "mean_absolute_difference_as_percent_of_the_mean_size": 5.2, "mean_absolute_difference_in_changes_between_members_as_percent_of_their_mean_size": null}, "HISS against r²SCAN": {"on_each_member's_sign": {"agree": 5, "disagree": 0}, "on_each_pair's_order": {"agree": 4, "disagree": 0, "too_close_to_tell": 6}, "mean_difference": -0.82, "mean_absolute_difference_as_percent_of_the_mean_size": 11.2, "mean_absolute_difference_in_changes_between_members_as_percent_of_their_mean_size": null}, "HSE06, relaxed against r²SCAN": {"on_each_member's_sign": {"agree": 5, "disagree": 0}, "on_each_pair's_order": {"agree": 4, "disagree": 0, "too_close_to_tell": 6}, "mean_difference": -0.22, "mean_absolute_difference_as_percent_of_the_mean_size": 3.0, "mean_absolute_difference_in_changes_between_members_as_percent_of_their_mean_size": null}}}, {"quantity": "the mean over sites of the barrier of the lowest hop found at charge 0 (the O–O bond passes to another pair of O), in eV", "methods_and_checks": ["Plane-wave PAW DFT in our DFT code, in periodic amorphous cells of about 72 metal atoms that a learned potential quenched and r²SCAN relaxed. r²SCAN found the structures, and the hybrids are single points there. DD-PBE0 has 1/ε∞ of exact exchange, and HISS is a double range-separated hybrid. Each site is an O that was chosen at random, apart from its cell's others. \"HSE06, relaxed\" is no single point, but has each structure converged again in HSE06. At each charge DFT relaxed starting structures about the site. Where a first round of those gave a form of the wanted sort, with an even number of electrons, a learned potential proposed more. The lowest form of that sort was taken, which needn't be the lowest in the cell. Where hops were searched, it then settled, step by step, into any lower minimum that it reaches with its charge kept, either over less than 0.2 eV or, if that minimum is no hop away, by a way no higher than its lowest hop. The film wasn't annealed about it. At −2 the added O is an oxide ion like the rest, and is taken to be the one that is left over when all O are matched to the perfect film's sites by the least movement. At 0 two O are bonded, as a peroxide. The first starts lay within about 3.5 Å of the chosen O, and were followed wherever they relaxed to. The charge −1, which has one hole within 4.2 Å of the added O, was searched from their forms. A single hole counts as trapped if two atoms have at least 0.45 of its spin in r²SCAN, by Hirshfeld's moments. r²SCAN tends to spread a hole, and to distort the film too little about it. It may find none where a hybrid would, and the hybrids' single points may bind one too weakly. That, or a missed form, would make the correlation energy U too low. So a hole was also relaxed in HSE06 directly, with the metals pushed back from one O near the defect, and the spin set there. It began from r²SCAN's lowest minimum, or from the form with no hole, and r²SCAN's starts may include its result. In \"HSE06, relaxed\", levels and comparisons between sites take the lower of the two forms, unless that hole went over 4.2 Å away. Where it's over 0.1 eV the lower, those comparisons leave out the other methods' values that involve this charge, as a film's means always do. They leave out those values in every method where HSE06's hole didn't stay at the defect, and r²SCAN's lies over 0.2 eV above one that spread or went elsewhere. A hop moves the defect by over 1.5 Å, or changes which anions are bonded to each other. It keeps its charge all the way, and in r²SCAN has a barrier back of at least 0.15 eV. Ways on which the charge leaves for a band weren't aimed at, and don't count. An oxide ion often moves by pushing on the next, so any O within 3 Å of it may make that move. But where the spare's own place moves no more than 1.5 Å, it's called a rearrangement, and isn't ranked among the ion's hops. A peroxide's paths were searched without spin, so a lower one on which its two holes part would be missed. A hop's barrier is r²SCAN's highest saddle over the start, with no zero-point energy or correction for images. Where it has several, those within 0.1 eV of that one were tested too, and some lower ones, as where its prefactor is large. So was every saddle at which a peroxide's bond is over 1.6 Å long, or shared with a third O, as the hybrids raise those. Its rate adds the waiting time over any of them that lengthens the wait by a quarter or more in some method. An untested one may still be the slowest. A rate is along that one way, and counts no time in any minimum but the start. A hop's end may fall further. A single hop may be undone, so these aren't the activation energies of diffusion. A hop is a site's lowest of its sort in r²SCAN, even where the defect would sooner ionise. A site has no value where none of that sort was converged, and may have none where its search suggests a lower one, so those that have one needn't be typical. Nor has it one in a method in which the hop is shallow, with a filled level at its start or a counted saddle over the conduction edge or within 0.3 eV of it. Of a site's hops that end with the same sort of bonds among anions, only the lowest counts, and none does where a lower way was left unjoined. Two sites that lead to one form and hop count once. The methods share their sites, so they can agree on a difference that is only the sites' scatter. At 14 sites of seven such defects in two compositions, r²SCAN's search was repeated with about twice the starts and paths. Two, of F and Cl in an O's place, found lower starts and hadn't ended. Of the others' 14 lowest barriers, eight stayed within 0.05 eV, and six fell, by 3 to 23%, so a lower hop is often missed. Converged again in cells four times as large, in r²SCAN at the lower cutoff, 13 barriers moved by 0.06 eV (root mean square; 4% of their mean), and one of them by about 20%. Another, which moves 26 atoms, didn't converge there. At the same structures, 94 r²SCAN barriers, none of them O₂'s, differed in VASP by 0.05 eV (root mean square; 4% of their mean), and the oxide ion's by 9%. Against the RPA at the same structures, 131 barriers of F, Cl, N₂ and the oxide ion differed by 8% in r²SCAN, 4% in HSE06, 5% in DD-PBE0 and 14% in HISS (root mean squares, over their mean of 1.3 eV). But 31 of a peroxide were on average 5% under the RPA's in r²SCAN, and 28% over it in HSE06, 33% in DD-PBE0 and 55% in HISS. These defects' prefactors weren't tested, and nor was the harmonic approximation. We know of no measured barrier or rate that is surely this defect's, so these values are unchecked."], "members": [{"member": "In:Ga:Zn = 1:0:1, cooled at 10 K/ps", "note": "Over 12 of 14 sites, with a standard error of about 0.04. At 12 of them, in some method and with electrons at the conduction edge, the defect may sooner change its charge.", "r²SCAN": 1.13, "HSE06": 1.55, "DD-PBE0": 1.56, "HISS": 1.89, "HSE06, relaxed": 1.54}, {"member": "In:Ga:Zn = 2:1:2, cooled at 10 K/ps", "note": "Over 13 of 14 sites, with a standard error of about 0.05. At 13 of them, in some method and with electrons at the conduction edge, the defect may sooner change its charge.", "r²SCAN": 1.05, "HSE06": 1.43, "DD-PBE0": 1.47, "HISS": 1.74, "HSE06, relaxed": 1.44}, {"member": "In:Ga:Zn = 1:1:1, cooled at 10 K/ps", "note": "Over 30 of 32 sites, with a standard error of about 0.04. At 30 of them, in some method and with electrons at the conduction edge, the defect may sooner change its charge.", "r²SCAN": 0.93, "HSE06": 1.31, "DD-PBE0": 1.38, "HISS": 1.64, "HSE06, relaxed": 1.31}, {"member": "In:Ga:Zn = 1:2:1, cooled at 10 K/ps", "note": "Over 15 of 16 sites, with a standard error of about 0.07. At 15 of them, in some method and with electrons at the conduction edge, the defect may sooner change its charge.", "r²SCAN": 1.13, "HSE06": 1.55, "DD-PBE0": 1.65, "HISS": 1.92, "HSE06, relaxed": 1.55}, {"member": "In:Ga:Zn = 1:4:1, cooled at 10 K/ps", "note": "Over 16 of 16 sites, with a standard error of about 0.07. At 16 of them, in some method and with electrons at the conduction edge, the defect may sooner change its charge.", "r²SCAN": 1.04, "HSE06": 1.41, "DD-PBE0": 1.51, "HISS": 1.73, "HSE06, relaxed": 1.42}], "agreement": {"margin": 0.1, "all methods": {"on_each_member's_sign": {"agree": 5, "disagree": 0}, "on_each_pair's_order": {"agree": 2, "disagree": 0, "too_close_to_tell": 8}}, "HSE06 against r²SCAN": {"on_each_member's_sign": {"agree": 5, "disagree": 0}, "on_each_pair's_order": {"agree": 3, "disagree": 0, "too_close_to_tell": 7}, "mean_difference": 0.394, "mean_absolute_difference_as_percent_of_the_mean_size": 37.3, "mean_absolute_difference_in_changes_between_members_as_percent_of_their_mean_size": null}, "DD-PBE0 against r²SCAN": {"on_each_member's_sign": {"agree": 5, "disagree": 0}, "on_each_pair's_order": {"agree": 3, "disagree": 0, "too_close_to_tell": 7}, "mean_difference": 0.458, "mean_absolute_difference_as_percent_of_the_mean_size": 43.4, "mean_absolute_difference_in_changes_between_members_as_percent_of_their_mean_size": null}, "HISS against r²SCAN": {"on_each_member's_sign": {"agree": 5, "disagree": 0}, "on_each_pair's_order": {"agree": 2, "disagree": 0, "too_close_to_tell": 8}, "mean_difference": 0.728, "mean_absolute_difference_as_percent_of_the_mean_size": 68.9, "mean_absolute_difference_in_changes_between_members_as_percent_of_their_mean_size": null}, "HSE06, relaxed against r²SCAN": {"on_each_member's_sign": {"agree": 5, "disagree": 0}, "on_each_pair's_order": {"agree": 4, "disagree": 0, "too_close_to_tell": 6}, "mean_difference": 0.396, "mean_absolute_difference_as_percent_of_the_mean_size": 37.5, "mean_absolute_difference_in_changes_between_members_as_percent_of_their_mean_size": null}}}, {"quantity": "the mean over sites of log10 of the rate per second of the lowest hop found at charge 0 (the O–O bond passes to another pair of O), at 400 °C", "methods_and_checks": ["Plane-wave PAW DFT in our DFT code, in periodic amorphous cells of about 72 metal atoms that a learned potential quenched and r²SCAN relaxed. r²SCAN found the structures, and the hybrids are single points there. DD-PBE0 has 1/ε∞ of exact exchange, and HISS is a double range-separated hybrid. Each site is an O that was chosen at random, apart from its cell's others. \"HSE06, relaxed\" is no single point, but has each structure converged again in HSE06. At each charge DFT relaxed starting structures about the site. Where a first round of those gave a form of the wanted sort, with an even number of electrons, a learned potential proposed more. The lowest form of that sort was taken, which needn't be the lowest in the cell. Where hops were searched, it then settled, step by step, into any lower minimum that it reaches with its charge kept, either over less than 0.2 eV or, if that minimum is no hop away, by a way no higher than its lowest hop. The film wasn't annealed about it. At −2 the added O is an oxide ion like the rest, and is taken to be the one that is left over when all O are matched to the perfect film's sites by the least movement. At 0 two O are bonded, as a peroxide. The first starts lay within about 3.5 Å of the chosen O, and were followed wherever they relaxed to. The charge −1, which has one hole within 4.2 Å of the added O, was searched from their forms. A single hole counts as trapped if two atoms have at least 0.45 of its spin in r²SCAN, by Hirshfeld's moments. r²SCAN tends to spread a hole, and to distort the film too little about it. It may find none where a hybrid would, and the hybrids' single points may bind one too weakly. That, or a missed form, would make the correlation energy U too low. So a hole was also relaxed in HSE06 directly, with the metals pushed back from one O near the defect, and the spin set there. It began from r²SCAN's lowest minimum, or from the form with no hole, and r²SCAN's starts may include its result. In \"HSE06, relaxed\", levels and comparisons between sites take the lower of the two forms, unless that hole went over 4.2 Å away. Where it's over 0.1 eV the lower, those comparisons leave out the other methods' values that involve this charge, as a film's means always do. They leave out those values in every method where HSE06's hole didn't stay at the defect, and r²SCAN's lies over 0.2 eV above one that spread or went elsewhere. A hop moves the defect by over 1.5 Å, or changes which anions are bonded to each other. It keeps its charge all the way, and in r²SCAN has a barrier back of at least 0.15 eV. Ways on which the charge leaves for a band weren't aimed at, and don't count. An oxide ion often moves by pushing on the next, so any O within 3 Å of it may make that move. But where the spare's own place moves no more than 1.5 Å, it's called a rearrangement, and isn't ranked among the ion's hops. A peroxide's paths were searched without spin, so a lower one on which its two holes part would be missed. A hop's barrier is r²SCAN's highest saddle over the start, with no zero-point energy or correction for images. Where it has several, those within 0.1 eV of that one were tested too, and some lower ones, as where its prefactor is large. So was every saddle at which a peroxide's bond is over 1.6 Å long, or shared with a third O, as the hybrids raise those. Its rate adds the waiting time over any of them that lengthens the wait by a quarter or more in some method. An untested one may still be the slowest. A rate is along that one way, and counts no time in any minimum but the start. A hop's end may fall further. A single hop may be undone, so these aren't the activation energies of diffusion. A hop is a site's lowest of its sort in r²SCAN, even where the defect would sooner ionise. A site has no value where none of that sort was converged, and may have none where its search suggests a lower one, so those that have one needn't be typical. Nor has it one in a method in which the hop is shallow, with a filled level at its start or a counted saddle over the conduction edge or within 0.3 eV of it. Of a site's hops that end with the same sort of bonds among anions, only the lowest counts, and none does where a lower way was left unjoined. Rates are from harmonic transition-state theory with quantum modes and no thermal expansion, times Skodje and Truhlar's tunnelling factor for a parabolic barrier. A prefactor is one saddle's rate divided by exp(−barrier/kT), so it includes the zero-point energy, which the barrier leaves out. Every method's rate has r²SCAN's prefactor, in which any other mode within 15 cm⁻¹ of zero counts as 15. Two sites that lead to one form and hop count once. The methods share their sites, so they can agree on a difference that is only the sites' scatter. At 14 sites of seven such defects in two compositions, r²SCAN's search was repeated with about twice the starts and paths. Two, of F and Cl in an O's place, found lower starts and hadn't ended. Of the others' 14 lowest barriers, eight stayed within 0.05 eV, and six fell, by 3 to 23%, so a lower hop is often missed. Converged again in cells four times as large, in r²SCAN at the lower cutoff, 13 barriers moved by 0.06 eV (root mean square; 4% of their mean), and one of them by about 20%. Another, which moves 26 atoms, didn't converge there. At the same structures, 94 r²SCAN barriers, none of them O₂'s, differed in VASP by 0.05 eV (root mean square; 4% of their mean), and the oxide ion's by 9%. Against the RPA at the same structures, 131 barriers of F, Cl, N₂ and the oxide ion differed by 8% in r²SCAN, 4% in HSE06, 5% in DD-PBE0 and 14% in HISS (root mean squares, over their mean of 1.3 eV). But 31 of a peroxide were on average 5% under the RPA's in r²SCAN, and 28% over it in HSE06, 33% in DD-PBE0 and 55% in HISS. These defects' prefactors weren't tested, and nor was the harmonic approximation. We know of no measured barrier or rate that is surely this defect's, so these values are unchecked."], "members": [{"member": "In:Ga:Zn = 1:0:1, cooled at 10 K/ps", "note": "Over 12 of 14 sites, with a standard error of about 0.32. At 12 of them, in some method and with electrons at the conduction edge, the defect may sooner change its charge.", "r²SCAN": 4.8, "HSE06": 1.7, "DD-PBE0": 1.6, "HISS": -0.9, "HSE06, relaxed": 1.7}, {"member": "In:Ga:Zn = 2:1:2, cooled at 10 K/ps", "note": "Over 13 of 14 sites, with a standard error of about 0.32. At 13 of them, in some method and with electrons at the conduction edge, the defect may sooner change its charge.", "r²SCAN": 5.5, "HSE06": 2.6, "DD-PBE0": 2.3, "HISS": 0.3, "HSE06, relaxed": 2.6}, {"member": "In:Ga:Zn = 1:1:1, cooled at 10 K/ps", "note": "Over 30 of 32 sites, with a standard error of about 0.27. At 30 of them, in some method and with electrons at the conduction edge, the defect may sooner change its charge.", "r²SCAN": 6.1, "HSE06": 3.2, "DD-PBE0": 2.7, "HISS": 0.6, "HSE06, relaxed": 3.1}, {"member": "In:Ga:Zn = 1:2:1, cooled at 10 K/ps", "note": "Over 15 of 16 sites, with a standard error of about 0.49. At 15 of them, in some method and with electrons at the conduction edge, the defect may sooner change its charge.", "r²SCAN": 4.7, "HSE06": 1.6, "DD-PBE0": 0.9, "HISS": -1.2, "HSE06, relaxed": 1.6}, {"member": "In:Ga:Zn = 1:4:1, cooled at 10 K/ps", "note": "Over 16 of 16 sites, with a standard error of about 0.51. At 16 of them, in some method and with electrons at the conduction edge, the defect may sooner change its charge.", "r²SCAN": 5.3, "HSE06": 2.6, "DD-PBE0": 1.9, "HISS": 0.2, "HSE06, relaxed": 2.5}], "agreement": {"margin": 0.72, "all methods": {"on_each_member's_sign": {"agree": 0, "disagree": 2, "too_close_to_tell": 3}, "on_each_pair's_order": {"agree": 3, "disagree": 0, "too_close_to_tell": 7}}, "HSE06 against r²SCAN": {"on_each_member's_sign": {"agree": 5, "disagree": 0}, "on_each_pair's_order": {"agree": 3, "disagree": 0, "too_close_to_tell": 7}, "mean_difference": -2.94, "mean_absolute_difference_as_percent_of_the_mean_size": 55.7, "mean_absolute_difference_in_changes_between_members_as_percent_of_their_mean_size": null}, "DD-PBE0 against r²SCAN": {"on_each_member's_sign": {"agree": 5, "disagree": 0}, "on_each_pair's_order": {"agree": 4, "disagree": 0, "too_close_to_tell": 6}, "mean_difference": -3.4, "mean_absolute_difference_as_percent_of_the_mean_size": 64.4, "mean_absolute_difference_in_changes_between_members_as_percent_of_their_mean_size": null}, "HISS against r²SCAN": {"on_each_member's_sign": {"agree": 0, "disagree": 2, "too_close_to_tell": 3}, "on_each_pair's_order": {"agree": 3, "disagree": 0, "too_close_to_tell": 7}, "mean_difference": -5.48, "mean_absolute_difference_as_percent_of_the_mean_size": 103.8, "mean_absolute_difference_in_changes_between_members_as_percent_of_their_mean_size": null}, "HSE06, relaxed against r²SCAN": {"on_each_member's_sign": {"agree": 5, "disagree": 0}, "on_each_pair's_order": {"agree": 3, "disagree": 0, "too_close_to_tell": 7}, "mean_difference": -2.98, "mean_absolute_difference_as_percent_of_the_mean_size": 56.4, "mean_absolute_difference_in_changes_between_members_as_percent_of_their_mean_size": null}}}, {"quantity": "the mean over sites of the level (0/−2) from the conduction edge, in eV", "methods_and_checks": ["Plane-wave PAW DFT in our DFT code, in periodic amorphous cells of about 72 metal atoms that a learned potential quenched and r²SCAN relaxed. r²SCAN found the structures, and the hybrids are single points there. DD-PBE0 has 1/ε∞ of exact exchange, and HISS is a double range-separated hybrid. Each site is an O that was chosen at random, apart from its cell's others. \"HSE06, relaxed\" is no single point, but has each structure converged again in HSE06. At each charge DFT relaxed starting structures about the site. Where a first round of those gave a form of the wanted sort, with an even number of electrons, a learned potential proposed more. The lowest form of that sort was taken, which needn't be the lowest in the cell. Where hops were searched, it then settled, step by step, into any lower minimum that it reaches with its charge kept, either over less than 0.2 eV or, if that minimum is no hop away, by a way no higher than its lowest hop. The film wasn't annealed about it. At −2 the added O is an oxide ion like the rest, and is taken to be the one that is left over when all O are matched to the perfect film's sites by the least movement. At 0 two O are bonded, as a peroxide. The first starts lay within about 3.5 Å of the chosen O, and were followed wherever they relaxed to. The charge −1, which has one hole within 4.2 Å of the added O, was searched from their forms. A single hole counts as trapped if two atoms have at least 0.45 of its spin in r²SCAN, by Hirshfeld's moments. r²SCAN tends to spread a hole, and to distort the film too little about it. It may find none where a hybrid would, and the hybrids' single points may bind one too weakly. That, or a missed form, would make the correlation energy U too low. So a hole was also relaxed in HSE06 directly, with the metals pushed back from one O near the defect, and the spin set there. It began from r²SCAN's lowest minimum, or from the form with no hole, and r²SCAN's starts may include its result. In \"HSE06, relaxed\", levels and comparisons between sites take the lower of the two forms, unless that hole went over 4.2 Å away. Where it's over 0.1 eV the lower, those comparisons leave out the other methods' values that involve this charge, as a film's means always do. They leave out those values in every method where HSE06's hole didn't stay at the defect, and r²SCAN's lies over 0.2 eV above one that spread or went elsewhere. A formation energy has the Fermi level at the same method's conduction edge, counts O from ½O₂ at rest, and has Kumagai and Oba's correction for a charge's images. A level (q/q′) is the Fermi level at which those charges' lowest forms tie. Unless they say otherwise, levels are counted from the same method's conduction edge in the perfect cell, with its atoms at rest, so a positive one is in the band. The valence edge is that cell's highest filled level, and a level under it means that the holes would rather be in the band. Two charges' forms may lie at different places, and what is calculated from both then includes the energy of that move. A site that has no such form, as one that traps nothing, has no value. Two sites that lead to one form count once. The methods share their sites, so they can agree on a difference that is only the sites' scatter. At 30 sites of ten such defects in three compositions, r²SCAN's search was repeated with up to twice the starts and other random shakes. Of their 55 forms, 51 kept their energy within 0.05 eV. The other four differed by 0.3 to 0.5 eV (20 to 35% of r²SCAN's mean gap), two each way, so a search can miss a lower form. In cells four times as large, relaxed again in r²SCAN at the lower cutoff and with no new search, 55 formation energies moved by 0.13 eV, and 39 levels by 0.12 (root mean squares; both about 9% of that gap). Those of charged added O, of two holes and of two trapped electrons moved by up to 0.5. At the same structures, 16 r²SCAN levels differed in VASP by 0.04 eV, and 47 formation energies by 0.08 (root mean squares; 3 and 6% of that gap). From each method's conduction edge, 27 two-electron levels of added O, and of N, F or Cl in an O's place, lay on average 0.60 eV higher in r²SCAN than in the RPA with G₀W₀'s edge, and 0.42 higher in HSE06 (20 and 14% of G₀W₀'s gap). DD-PBE0's and HISS's differed from the RPA's by 2 and 4% of it (root mean squares). No energy or level of this defect in an amorphous film was compared with a measurement, so those and their trends with composition are unchecked. We found no sound measured energy of a peroxide of In, Ga or Zn. In crystals, the enthalpies of making Li₂O₂, SrO₂ and BaO₂ from their metals' oxides and O₂ were compared with measured ones, at 298 K and with r²SCAN's harmonic modes. HSE06's were too high by 0.29 eV for each added O (a root mean square; 49% of their size), which misses our bar of 0.2 eV, DD-PBE0's by 49%, HISS's by 41% and r²SCAN's by 27%. HSE06's changes between metals were off by 17% of the measured changes, within our bar of 50%. HSE06's gap of amorphous InGaZnO₄ is 21% under measured ones, and DD-PBE0's and HISS's are 8 to 9% over."], "members": [{"member": "In:Ga:Zn = 1:0:1, cooled at 10 K/ps", "note": "Over 12 of 14 sites, with a standard error of about 0.04. Hops were searched at 14 sites, which lets a form settle lower.", "r²SCAN": -0.45, "HSE06": -0.58, "DD-PBE0": -0.88, "HISS": -0.99, "HSE06, relaxed": -0.62}, {"member": "In:Ga:Zn = 2:1:2, cooled at 10 K/ps", "note": "Over 13 of 14 sites, with a standard error of about 0.06. Hops were searched at 14 sites, which lets a form settle lower.", "r²SCAN": -0.65, "HSE06": -0.81, "DD-PBE0": -1.17, "HISS": -1.22, "HSE06, relaxed": -0.84}, {"member": "In:Ga:Zn = 1:1:1, cooled at 10 K/ps", "note": "Over 31 of 32 sites, with a standard error of about 0.04. Hops were searched at 30 sites, which lets a form settle lower.", "r²SCAN": -0.9, "HSE06": -1.07, "DD-PBE0": -1.48, "HISS": -1.49, "HSE06, relaxed": -1.09}, {"member": "In:Ga:Zn = 1:2:1, cooled at 10 K/ps", "note": "Over 16 of 16 sites, with a standard error of about 0.05. Hops were searched at 16 sites, which lets a form settle lower.", "r²SCAN": -1.02, "HSE06": -1.2, "DD-PBE0": -1.65, "HISS": -1.61, "HSE06, relaxed": -1.22}, {"member": "In:Ga:Zn = 1:4:1, cooled at 10 K/ps", "note": "Over 15 of 16 sites, with a standard error of about 0.07. Hops were searched at 16 sites, which lets a form settle lower.", "r²SCAN": -1.14, "HSE06": -1.33, "DD-PBE0": -1.82, "HISS": -1.78, "HSE06, relaxed": -1.36}], "agreement": {"margin": 0.1, "all methods": {"on_each_member's_sign": {"agree": 5, "disagree": 0}, "on_each_pair's_order": {"agree": 10, "disagree": 0}}, "HSE06 against r²SCAN": {"on_each_member's_sign": {"agree": 5, "disagree": 0}, "on_each_pair's_order": {"agree": 10, "disagree": 0}, "mean_difference": -0.166, "mean_absolute_difference_as_percent_of_the_mean_size": 20.0, "mean_absolute_difference_in_changes_between_members_as_percent_of_their_mean_size": 8.0}, "DD-PBE0 against r²SCAN": {"on_each_member's_sign": {"agree": 5, "disagree": 0}, "on_each_pair's_order": {"agree": 10, "disagree": 0}, "mean_difference": -0.568, "mean_absolute_difference_as_percent_of_the_mean_size": 68.3, "mean_absolute_difference_in_changes_between_members_as_percent_of_their_mean_size": 34.9}, "HISS against r²SCAN": {"on_each_member's_sign": {"agree": 5, "disagree": 0}, "on_each_pair's_order": {"agree": 10, "disagree": 0}, "mean_difference": -0.586, "mean_absolute_difference_as_percent_of_the_mean_size": 70.4, "mean_absolute_difference_in_changes_between_members_as_percent_of_their_mean_size": 12.6}, "HSE06, relaxed against r²SCAN": {"on_each_member's_sign": {"agree": 5, "disagree": 0}, "on_each_pair's_order": {"agree": 10, "disagree": 0}, "mean_difference": -0.194, "mean_absolute_difference_as_percent_of_the_mean_size": 23.3, "mean_absolute_difference_in_changes_between_members_as_percent_of_their_mean_size": 6.3}}}, {"quantity": "the mean over sites of the level (0/−1) from the conduction edge, in eV", "methods_and_checks": ["Plane-wave PAW DFT in our DFT code, in periodic amorphous cells of about 72 metal atoms that a learned potential quenched and r²SCAN relaxed. r²SCAN found the structures, and the hybrids are single points there. DD-PBE0 has 1/ε∞ of exact exchange, and HISS is a double range-separated hybrid. Each site is an O that was chosen at random, apart from its cell's others. \"HSE06, relaxed\" is no single point, but has each structure converged again in HSE06. At each charge DFT relaxed starting structures about the site. Where a first round of those gave a form of the wanted sort, with an even number of electrons, a learned potential proposed more. The lowest form of that sort was taken, which needn't be the lowest in the cell. Where hops were searched, it then settled, step by step, into any lower minimum that it reaches with its charge kept, either over less than 0.2 eV or, if that minimum is no hop away, by a way no higher than its lowest hop. The film wasn't annealed about it. At −2 the added O is an oxide ion like the rest, and is taken to be the one that is left over when all O are matched to the perfect film's sites by the least movement. At 0 two O are bonded, as a peroxide. The first starts lay within about 3.5 Å of the chosen O, and were followed wherever they relaxed to. The charge −1, which has one hole within 4.2 Å of the added O, was searched from their forms. A single hole counts as trapped if two atoms have at least 0.45 of its spin in r²SCAN, by Hirshfeld's moments. r²SCAN tends to spread a hole, and to distort the film too little about it. It may find none where a hybrid would, and the hybrids' single points may bind one too weakly. That, or a missed form, would make the correlation energy U too low. So a hole was also relaxed in HSE06 directly, with the metals pushed back from one O near the defect, and the spin set there. It began from r²SCAN's lowest minimum, or from the form with no hole, and r²SCAN's starts may include its result. In \"HSE06, relaxed\", levels and comparisons between sites take the lower of the two forms, unless that hole went over 4.2 Å away. Where it's over 0.1 eV the lower, those comparisons leave out the other methods' values that involve this charge, as a film's means always do. They leave out those values in every method where HSE06's hole didn't stay at the defect, and r²SCAN's lies over 0.2 eV above one that spread or went elsewhere. A formation energy has the Fermi level at the same method's conduction edge, counts O from ½O₂ at rest, and has Kumagai and Oba's correction for a charge's images. A level (q/q′) is the Fermi level at which those charges' lowest forms tie. Unless they say otherwise, levels are counted from the same method's conduction edge in the perfect cell, with its atoms at rest, so a positive one is in the band. The valence edge is that cell's highest filled level, and a level under it means that the holes would rather be in the band. Two charges' forms may lie at different places, and what is calculated from both then includes the energy of that move. A site that has no such form, as one that traps nothing, has no value. Two sites that lead to one form count once. The methods share their sites, so they can agree on a difference that is only the sites' scatter. At 30 sites of ten such defects in three compositions, r²SCAN's search was repeated with up to twice the starts and other random shakes. Of their 55 forms, 51 kept their energy within 0.05 eV. The other four differed by 0.3 to 0.5 eV (20 to 35% of r²SCAN's mean gap), two each way, so a search can miss a lower form. In cells four times as large, relaxed again in r²SCAN at the lower cutoff and with no new search, 55 formation energies moved by 0.13 eV, and 39 levels by 0.12 (root mean squares; both about 9% of that gap). Those of charged added O, of two holes and of two trapped electrons moved by up to 0.5. At the same structures, 16 r²SCAN levels differed in VASP by 0.04 eV, and 47 formation energies by 0.08 (root mean squares; 3 and 6% of that gap). From each method's conduction edge, 27 two-electron levels of added O, and of N, F or Cl in an O's place, lay on average 0.60 eV higher in r²SCAN than in the RPA with G₀W₀'s edge, and 0.42 higher in HSE06 (20 and 14% of G₀W₀'s gap). DD-PBE0's and HISS's differed from the RPA's by 2 and 4% of it (root mean squares). No energy or level of this defect in an amorphous film was compared with a measurement, so those and their trends with composition are unchecked. We found no sound measured energy of a peroxide of In, Ga or Zn. In crystals, the enthalpies of making Li₂O₂, SrO₂ and BaO₂ from their metals' oxides and O₂ were compared with measured ones, at 298 K and with r²SCAN's harmonic modes. HSE06's were too high by 0.29 eV for each added O (a root mean square; 49% of their size), which misses our bar of 0.2 eV, DD-PBE0's by 49%, HISS's by 41% and r²SCAN's by 27%. HSE06's changes between metals were off by 17% of the measured changes, within our bar of 50%. HSE06's gap of amorphous InGaZnO₄ is 21% under measured ones, and DD-PBE0's and HISS's are 8 to 9% over."], "members": [{"member": "In:Ga:Zn = 1:0:1, cooled at 10 K/ps", "note": "Over 12 of 14 sites, with a standard error of about 0.06. Hops were searched at 14 sites, which lets a form settle lower.", "HSE06, relaxed": -0.24}, {"member": "In:Ga:Zn = 2:1:2, cooled at 10 K/ps", "note": "Over 14 of 14 sites, with a standard error of about 0.08. Hops were searched at 14 sites, which lets a form settle lower.", "HSE06, relaxed": -0.37}, {"member": "In:Ga:Zn = 1:1:1, cooled at 10 K/ps", "note": "Over 31 of 32 sites, with a standard error of about 0.07. Hops were searched at 30 sites, which lets a form settle lower.", "HSE06, relaxed": -0.68}, {"member": "In:Ga:Zn = 1:2:1, cooled at 10 K/ps", "note": "Over 16 of 16 sites, with a standard error of about 0.09. Hops were searched at 16 sites, which lets a form settle lower.", "HSE06, relaxed": -0.75}, {"member": "In:Ga:Zn = 1:4:1, cooled at 10 K/ps", "note": "Over 15 of 16 sites, with a standard error of about 0.11. Hops were searched at 16 sites, which lets a form settle lower.", "HSE06, relaxed": -0.97}]}, {"quantity": "the mean over sites of the level (−1/−2) from the conduction edge, in eV", "methods_and_checks": ["Plane-wave PAW DFT in our DFT code, in periodic amorphous cells of about 72 metal atoms that a learned potential quenched and r²SCAN relaxed. r²SCAN found the structures, and the hybrids are single points there. DD-PBE0 has 1/ε∞ of exact exchange, and HISS is a double range-separated hybrid. Each site is an O that was chosen at random, apart from its cell's others. \"HSE06, relaxed\" is no single point, but has each structure converged again in HSE06. At each charge DFT relaxed starting structures about the site. Where a first round of those gave a form of the wanted sort, with an even number of electrons, a learned potential proposed more. The lowest form of that sort was taken, which needn't be the lowest in the cell. Where hops were searched, it then settled, step by step, into any lower minimum that it reaches with its charge kept, either over less than 0.2 eV or, if that minimum is no hop away, by a way no higher than its lowest hop. The film wasn't annealed about it. At −2 the added O is an oxide ion like the rest, and is taken to be the one that is left over when all O are matched to the perfect film's sites by the least movement. At 0 two O are bonded, as a peroxide. The first starts lay within about 3.5 Å of the chosen O, and were followed wherever they relaxed to. The charge −1, which has one hole within 4.2 Å of the added O, was searched from their forms. A single hole counts as trapped if two atoms have at least 0.45 of its spin in r²SCAN, by Hirshfeld's moments. r²SCAN tends to spread a hole, and to distort the film too little about it. It may find none where a hybrid would, and the hybrids' single points may bind one too weakly. That, or a missed form, would make the correlation energy U too low. So a hole was also relaxed in HSE06 directly, with the metals pushed back from one O near the defect, and the spin set there. It began from r²SCAN's lowest minimum, or from the form with no hole, and r²SCAN's starts may include its result. In \"HSE06, relaxed\", levels and comparisons between sites take the lower of the two forms, unless that hole went over 4.2 Å away. Where it's over 0.1 eV the lower, those comparisons leave out the other methods' values that involve this charge, as a film's means always do. They leave out those values in every method where HSE06's hole didn't stay at the defect, and r²SCAN's lies over 0.2 eV above one that spread or went elsewhere. A formation energy has the Fermi level at the same method's conduction edge, counts O from ½O₂ at rest, and has Kumagai and Oba's correction for a charge's images. A level (q/q′) is the Fermi level at which those charges' lowest forms tie. Unless they say otherwise, levels are counted from the same method's conduction edge in the perfect cell, with its atoms at rest, so a positive one is in the band. The valence edge is that cell's highest filled level, and a level under it means that the holes would rather be in the band. Two charges' forms may lie at different places, and what is calculated from both then includes the energy of that move. A site that has no such form, as one that traps nothing, has no value. Two sites that lead to one form count once. The methods share their sites, so they can agree on a difference that is only the sites' scatter. At 30 sites of ten such defects in three compositions, r²SCAN's search was repeated with up to twice the starts and other random shakes. Of their 55 forms, 51 kept their energy within 0.05 eV. The other four differed by 0.3 to 0.5 eV (20 to 35% of r²SCAN's mean gap), two each way, so a search can miss a lower form. In cells four times as large, relaxed again in r²SCAN at the lower cutoff and with no new search, 55 formation energies moved by 0.13 eV, and 39 levels by 0.12 (root mean squares; both about 9% of that gap). Those of charged added O, of two holes and of two trapped electrons moved by up to 0.5. At the same structures, 16 r²SCAN levels differed in VASP by 0.04 eV, and 47 formation energies by 0.08 (root mean squares; 3 and 6% of that gap). From each method's conduction edge, 27 two-electron levels of added O, and of N, F or Cl in an O's place, lay on average 0.60 eV higher in r²SCAN than in the RPA with G₀W₀'s edge, and 0.42 higher in HSE06 (20 and 14% of G₀W₀'s gap). DD-PBE0's and HISS's differed from the RPA's by 2 and 4% of it (root mean squares). No energy or level of this defect in an amorphous film was compared with a measurement, so those and their trends with composition are unchecked. We found no sound measured energy of a peroxide of In, Ga or Zn. In crystals, the enthalpies of making Li₂O₂, SrO₂ and BaO₂ from their metals' oxides and O₂ were compared with measured ones, at 298 K and with r²SCAN's harmonic modes. HSE06's were too high by 0.29 eV for each added O (a root mean square; 49% of their size), which misses our bar of 0.2 eV, DD-PBE0's by 49%, HISS's by 41% and r²SCAN's by 27%. HSE06's changes between metals were off by 17% of the measured changes, within our bar of 50%. HSE06's gap of amorphous InGaZnO₄ is 21% under measured ones, and DD-PBE0's and HISS's are 8 to 9% over."], "members": [{"member": "In:Ga:Zn = 1:0:1, cooled at 10 K/ps", "note": "Over 12 of 14 sites, with a standard error of about 0.06. Hops were searched at 14 sites, which lets a form settle lower.", "HSE06, relaxed": -1.02}, {"member": "In:Ga:Zn = 2:1:2, cooled at 10 K/ps", "note": "Over 13 of 14 sites, with a standard error of about 0.05. Hops were searched at 14 sites, which lets a form settle lower.", "HSE06, relaxed": -1.28}, {"member": "In:Ga:Zn = 1:1:1, cooled at 10 K/ps", "note": "Over 27 of 32 sites, with a standard error of about 0.04. Hops were searched at 30 sites, which lets a form settle lower.", "HSE06, relaxed": -1.48}, {"member": "In:Ga:Zn = 1:2:1, cooled at 10 K/ps", "note": "Over 15 of 16 sites, with a standard error of about 0.06. Hops were searched at 16 sites, which lets a form settle lower.", "HSE06, relaxed": -1.7}, {"member": "In:Ga:Zn = 1:4:1, cooled at 10 K/ps", "note": "Over 16 of 16 sites, with a standard error of about 0.07. Hops were searched at 16 sites, which lets a form settle lower.", "HSE06, relaxed": -1.76}]}, {"quantity": "the mean over sites of the level (0/−2) over the valence edge, in eV", "methods_and_checks": ["Plane-wave PAW DFT in our DFT code, in periodic amorphous cells of about 72 metal atoms that a learned potential quenched and r²SCAN relaxed. r²SCAN found the structures, and the hybrids are single points there. DD-PBE0 has 1/ε∞ of exact exchange, and HISS is a double range-separated hybrid. Each site is an O that was chosen at random, apart from its cell's others. \"HSE06, relaxed\" is no single point, but has each structure converged again in HSE06. At each charge DFT relaxed starting structures about the site. Where a first round of those gave a form of the wanted sort, with an even number of electrons, a learned potential proposed more. The lowest form of that sort was taken, which needn't be the lowest in the cell. Where hops were searched, it then settled, step by step, into any lower minimum that it reaches with its charge kept, either over less than 0.2 eV or, if that minimum is no hop away, by a way no higher than its lowest hop. The film wasn't annealed about it. At −2 the added O is an oxide ion like the rest, and is taken to be the one that is left over when all O are matched to the perfect film's sites by the least movement. At 0 two O are bonded, as a peroxide. The first starts lay within about 3.5 Å of the chosen O, and were followed wherever they relaxed to. The charge −1, which has one hole within 4.2 Å of the added O, was searched from their forms. A single hole counts as trapped if two atoms have at least 0.45 of its spin in r²SCAN, by Hirshfeld's moments. r²SCAN tends to spread a hole, and to distort the film too little about it. It may find none where a hybrid would, and the hybrids' single points may bind one too weakly. That, or a missed form, would make the correlation energy U too low. So a hole was also relaxed in HSE06 directly, with the metals pushed back from one O near the defect, and the spin set there. It began from r²SCAN's lowest minimum, or from the form with no hole, and r²SCAN's starts may include its result. In \"HSE06, relaxed\", levels and comparisons between sites take the lower of the two forms, unless that hole went over 4.2 Å away. Where it's over 0.1 eV the lower, those comparisons leave out the other methods' values that involve this charge, as a film's means always do. They leave out those values in every method where HSE06's hole didn't stay at the defect, and r²SCAN's lies over 0.2 eV above one that spread or went elsewhere. A formation energy has the Fermi level at the same method's conduction edge, counts O from ½O₂ at rest, and has Kumagai and Oba's correction for a charge's images. A level (q/q′) is the Fermi level at which those charges' lowest forms tie. Unless they say otherwise, levels are counted from the same method's conduction edge in the perfect cell, with its atoms at rest, so a positive one is in the band. The valence edge is that cell's highest filled level, and a level under it means that the holes would rather be in the band. Two charges' forms may lie at different places, and what is calculated from both then includes the energy of that move. A site that has no such form, as one that traps nothing, has no value. Two sites that lead to one form count once. The methods share their sites, so they can agree on a difference that is only the sites' scatter. At 30 sites of ten such defects in three compositions, r²SCAN's search was repeated with up to twice the starts and other random shakes. Of their 55 forms, 51 kept their energy within 0.05 eV. The other four differed by 0.3 to 0.5 eV (20 to 35% of r²SCAN's mean gap), two each way, so a search can miss a lower form. In cells four times as large, relaxed again in r²SCAN at the lower cutoff and with no new search, 55 formation energies moved by 0.13 eV, and 39 levels by 0.12 (root mean squares; both about 9% of that gap). Those of charged added O, of two holes and of two trapped electrons moved by up to 0.5. At the same structures, 16 r²SCAN levels differed in VASP by 0.04 eV, and 47 formation energies by 0.08 (root mean squares; 3 and 6% of that gap). From each method's conduction edge, 27 two-electron levels of added O, and of N, F or Cl in an O's place, lay on average 0.60 eV higher in r²SCAN than in the RPA with G₀W₀'s edge, and 0.42 higher in HSE06 (20 and 14% of G₀W₀'s gap). DD-PBE0's and HISS's differed from the RPA's by 2 and 4% of it (root mean squares). No energy or level of this defect in an amorphous film was compared with a measurement, so those and their trends with composition are unchecked. We found no sound measured energy of a peroxide of In, Ga or Zn. In crystals, the enthalpies of making Li₂O₂, SrO₂ and BaO₂ from their metals' oxides and O₂ were compared with measured ones, at 298 K and with r²SCAN's harmonic modes. HSE06's were too high by 0.29 eV for each added O (a root mean square; 49% of their size), which misses our bar of 0.2 eV, DD-PBE0's by 49%, HISS's by 41% and r²SCAN's by 27%. HSE06's changes between metals were off by 17% of the measured changes, within our bar of 50%. HSE06's gap of amorphous InGaZnO₄ is 21% under measured ones, and DD-PBE0's and HISS's are 8 to 9% over."], "members": [{"member": "In:Ga:Zn = 1:0:1, cooled at 10 K/ps", "note": "Over 12 of 14 sites, with a standard error of about 0.04. Hops were searched at 14 sites, which lets a form settle lower.", "r²SCAN": 0.46, "HSE06": 1.4, "DD-PBE0": 1.77, "HISS": 1.88, "HSE06, relaxed": 1.43}, {"member": "In:Ga:Zn = 2:1:2, cooled at 10 K/ps", "note": "Over 13 of 14 sites, with a standard error of about 0.06. Hops were searched at 14 sites, which lets a form settle lower.", "r²SCAN": 0.55, "HSE06": 1.51, "DD-PBE0": 1.98, "HISS": 2.0, "HSE06, relaxed": 1.52}, {"member": "In:Ga:Zn = 1:1:1, cooled at 10 K/ps", "note": "Over 31 of 32 sites, with a standard error of about 0.05. Hops were searched at 30 sites, which lets a form settle lower.", "r²SCAN": 0.48, "HSE06": 1.43, "DD-PBE0": 1.97, "HISS": 1.91, "HSE06, relaxed": 1.45}, {"member": "In:Ga:Zn = 1:2:1, cooled at 10 K/ps", "note": "Over 16 of 16 sites, with a standard error of about 0.07. Hops were searched at 16 sites, which lets a form settle lower.", "r²SCAN": 0.58, "HSE06": 1.55, "DD-PBE0": 2.16, "HISS": 2.07, "HSE06, relaxed": 1.57}, {"member": "In:Ga:Zn = 1:4:1, cooled at 10 K/ps", "note": "Over 15 of 16 sites, with a standard error of about 0.09. Hops were searched at 16 sites, which lets a form settle lower.", "r²SCAN": 0.66, "HSE06": 1.63, "DD-PBE0": 2.28, "HISS": 2.13, "HSE06, relaxed": 1.65}], "agreement": {"margin": 0.12, "all methods": {"on_each_member's_sign": {"agree": 5, "disagree": 0}, "on_each_pair's_order": {"agree": 2, "disagree": 0, "too_close_to_tell": 8}}, "HSE06 against r²SCAN": {"on_each_member's_sign": {"agree": 5, "disagree": 0}, "on_each_pair's_order": {"agree": 2, "disagree": 0, "too_close_to_tell": 8}, "mean_difference": 0.958, "mean_absolute_difference_as_percent_of_the_mean_size": 175.5, "mean_absolute_difference_in_changes_between_members_as_percent_of_their_mean_size": null}, "DD-PBE0 against r²SCAN": {"on_each_member's_sign": {"agree": 5, "disagree": 0}, "on_each_pair's_order": {"agree": 2, "disagree": 0, "too_close_to_tell": 8}, "mean_difference": 1.49, "mean_absolute_difference_as_percent_of_the_mean_size": 272.2, "mean_absolute_difference_in_changes_between_members_as_percent_of_their_mean_size": null}, "HISS against r²SCAN": {"on_each_member's_sign": {"agree": 5, "disagree": 0}, "on_each_pair's_order": {"agree": 2, "disagree": 0, "too_close_to_tell": 8}, "mean_difference": 1.45, "mean_absolute_difference_as_percent_of_the_mean_size": 265.9, "mean_absolute_difference_in_changes_between_members_as_percent_of_their_mean_size": null}, "HSE06, relaxed against r²SCAN": {"on_each_member's_sign": {"agree": 5, "disagree": 0}, "on_each_pair's_order": {"agree": 2, "disagree": 0, "too_close_to_tell": 8}, "mean_difference": 0.978, "mean_absolute_difference_as_percent_of_the_mean_size": 179.1, "mean_absolute_difference_in_changes_between_members_as_percent_of_their_mean_size": null}}}, {"quantity": "the mean over sites of the level (0/−1) over the valence edge, in eV", "methods_and_checks": ["Plane-wave PAW DFT in our DFT code, in periodic amorphous cells of about 72 metal atoms that a learned potential quenched and r²SCAN relaxed. r²SCAN found the structures, and the hybrids are single points there. DD-PBE0 has 1/ε∞ of exact exchange, and HISS is a double range-separated hybrid. Each site is an O that was chosen at random, apart from its cell's others. \"HSE06, relaxed\" is no single point, but has each structure converged again in HSE06. At each charge DFT relaxed starting structures about the site. Where a first round of those gave a form of the wanted sort, with an even number of electrons, a learned potential proposed more. The lowest form of that sort was taken, which needn't be the lowest in the cell. Where hops were searched, it then settled, step by step, into any lower minimum that it reaches with its charge kept, either over less than 0.2 eV or, if that minimum is no hop away, by a way no higher than its lowest hop. The film wasn't annealed about it. At −2 the added O is an oxide ion like the rest, and is taken to be the one that is left over when all O are matched to the perfect film's sites by the least movement. At 0 two O are bonded, as a peroxide. The first starts lay within about 3.5 Å of the chosen O, and were followed wherever they relaxed to. The charge −1, which has one hole within 4.2 Å of the added O, was searched from their forms. A single hole counts as trapped if two atoms have at least 0.45 of its spin in r²SCAN, by Hirshfeld's moments. r²SCAN tends to spread a hole, and to distort the film too little about it. It may find none where a hybrid would, and the hybrids' single points may bind one too weakly. That, or a missed form, would make the correlation energy U too low. So a hole was also relaxed in HSE06 directly, with the metals pushed back from one O near the defect, and the spin set there. It began from r²SCAN's lowest minimum, or from the form with no hole, and r²SCAN's starts may include its result. In \"HSE06, relaxed\", levels and comparisons between sites take the lower of the two forms, unless that hole went over 4.2 Å away. Where it's over 0.1 eV the lower, those comparisons leave out the other methods' values that involve this charge, as a film's means always do. They leave out those values in every method where HSE06's hole didn't stay at the defect, and r²SCAN's lies over 0.2 eV above one that spread or went elsewhere. A formation energy has the Fermi level at the same method's conduction edge, counts O from ½O₂ at rest, and has Kumagai and Oba's correction for a charge's images. A level (q/q′) is the Fermi level at which those charges' lowest forms tie. Unless they say otherwise, levels are counted from the same method's conduction edge in the perfect cell, with its atoms at rest, so a positive one is in the band. The valence edge is that cell's highest filled level, and a level under it means that the holes would rather be in the band. Two charges' forms may lie at different places, and what is calculated from both then includes the energy of that move. A site that has no such form, as one that traps nothing, has no value. Two sites that lead to one form count once. The methods share their sites, so they can agree on a difference that is only the sites' scatter. At 30 sites of ten such defects in three compositions, r²SCAN's search was repeated with up to twice the starts and other random shakes. Of their 55 forms, 51 kept their energy within 0.05 eV. The other four differed by 0.3 to 0.5 eV (20 to 35% of r²SCAN's mean gap), two each way, so a search can miss a lower form. In cells four times as large, relaxed again in r²SCAN at the lower cutoff and with no new search, 55 formation energies moved by 0.13 eV, and 39 levels by 0.12 (root mean squares; both about 9% of that gap). Those of charged added O, of two holes and of two trapped electrons moved by up to 0.5. At the same structures, 16 r²SCAN levels differed in VASP by 0.04 eV, and 47 formation energies by 0.08 (root mean squares; 3 and 6% of that gap). From each method's conduction edge, 27 two-electron levels of added O, and of N, F or Cl in an O's place, lay on average 0.60 eV higher in r²SCAN than in the RPA with G₀W₀'s edge, and 0.42 higher in HSE06 (20 and 14% of G₀W₀'s gap). DD-PBE0's and HISS's differed from the RPA's by 2 and 4% of it (root mean squares). No energy or level of this defect in an amorphous film was compared with a measurement, so those and their trends with composition are unchecked. We found no sound measured energy of a peroxide of In, Ga or Zn. In crystals, the enthalpies of making Li₂O₂, SrO₂ and BaO₂ from their metals' oxides and O₂ were compared with measured ones, at 298 K and with r²SCAN's harmonic modes. HSE06's were too high by 0.29 eV for each added O (a root mean square; 49% of their size), which misses our bar of 0.2 eV, DD-PBE0's by 49%, HISS's by 41% and r²SCAN's by 27%. HSE06's changes between metals were off by 17% of the measured changes, within our bar of 50%. HSE06's gap of amorphous InGaZnO₄ is 21% under measured ones, and DD-PBE0's and HISS's are 8 to 9% over."], "members": [{"member": "In:Ga:Zn = 1:0:1, cooled at 10 K/ps", "note": "Over 12 of 14 sites, with a standard error of about 0.06. Hops were searched at 14 sites, which lets a form settle lower.", "HSE06, relaxed": 1.81}, {"member": "In:Ga:Zn = 2:1:2, cooled at 10 K/ps", "note": "Over 14 of 14 sites, with a standard error of about 0.08. Hops were searched at 14 sites, which lets a form settle lower.", "HSE06, relaxed": 2.0}, {"member": "In:Ga:Zn = 1:1:1, cooled at 10 K/ps", "note": "Over 31 of 32 sites, with a standard error of about 0.07. Hops were searched at 30 sites, which lets a form settle lower.", "HSE06, relaxed": 1.86}, {"member": "In:Ga:Zn = 1:2:1, cooled at 10 K/ps", "note": "Over 16 of 16 sites, with a standard error of about 0.09. Hops were searched at 16 sites, which lets a form settle lower.", "HSE06, relaxed": 2.04}, {"member": "In:Ga:Zn = 1:4:1, cooled at 10 K/ps", "note": "Over 15 of 16 sites, with a standard error of about 0.12. Hops were searched at 16 sites, which lets a form settle lower.", "HSE06, relaxed": 2.04}]}, {"quantity": "the mean over sites of the level (−1/−2) over the valence edge, in eV", "methods_and_checks": ["Plane-wave PAW DFT in our DFT code, in periodic amorphous cells of about 72 metal atoms that a learned potential quenched and r²SCAN relaxed. r²SCAN found the structures, and the hybrids are single points there. DD-PBE0 has 1/ε∞ of exact exchange, and HISS is a double range-separated hybrid. Each site is an O that was chosen at random, apart from its cell's others. \"HSE06, relaxed\" is no single point, but has each structure converged again in HSE06. At each charge DFT relaxed starting structures about the site. Where a first round of those gave a form of the wanted sort, with an even number of electrons, a learned potential proposed more. The lowest form of that sort was taken, which needn't be the lowest in the cell. Where hops were searched, it then settled, step by step, into any lower minimum that it reaches with its charge kept, either over less than 0.2 eV or, if that minimum is no hop away, by a way no higher than its lowest hop. The film wasn't annealed about it. At −2 the added O is an oxide ion like the rest, and is taken to be the one that is left over when all O are matched to the perfect film's sites by the least movement. At 0 two O are bonded, as a peroxide. The first starts lay within about 3.5 Å of the chosen O, and were followed wherever they relaxed to. The charge −1, which has one hole within 4.2 Å of the added O, was searched from their forms. A single hole counts as trapped if two atoms have at least 0.45 of its spin in r²SCAN, by Hirshfeld's moments. r²SCAN tends to spread a hole, and to distort the film too little about it. It may find none where a hybrid would, and the hybrids' single points may bind one too weakly. That, or a missed form, would make the correlation energy U too low. So a hole was also relaxed in HSE06 directly, with the metals pushed back from one O near the defect, and the spin set there. It began from r²SCAN's lowest minimum, or from the form with no hole, and r²SCAN's starts may include its result. In \"HSE06, relaxed\", levels and comparisons between sites take the lower of the two forms, unless that hole went over 4.2 Å away. Where it's over 0.1 eV the lower, those comparisons leave out the other methods' values that involve this charge, as a film's means always do. They leave out those values in every method where HSE06's hole didn't stay at the defect, and r²SCAN's lies over 0.2 eV above one that spread or went elsewhere. A formation energy has the Fermi level at the same method's conduction edge, counts O from ½O₂ at rest, and has Kumagai and Oba's correction for a charge's images. A level (q/q′) is the Fermi level at which those charges' lowest forms tie. Unless they say otherwise, levels are counted from the same method's conduction edge in the perfect cell, with its atoms at rest, so a positive one is in the band. The valence edge is that cell's highest filled level, and a level under it means that the holes would rather be in the band. Two charges' forms may lie at different places, and what is calculated from both then includes the energy of that move. A site that has no such form, as one that traps nothing, has no value. Two sites that lead to one form count once. The methods share their sites, so they can agree on a difference that is only the sites' scatter. At 30 sites of ten such defects in three compositions, r²SCAN's search was repeated with up to twice the starts and other random shakes. Of their 55 forms, 51 kept their energy within 0.05 eV. The other four differed by 0.3 to 0.5 eV (20 to 35% of r²SCAN's mean gap), two each way, so a search can miss a lower form. In cells four times as large, relaxed again in r²SCAN at the lower cutoff and with no new search, 55 formation energies moved by 0.13 eV, and 39 levels by 0.12 (root mean squares; both about 9% of that gap). Those of charged added O, of two holes and of two trapped electrons moved by up to 0.5. At the same structures, 16 r²SCAN levels differed in VASP by 0.04 eV, and 47 formation energies by 0.08 (root mean squares; 3 and 6% of that gap). From each method's conduction edge, 27 two-electron levels of added O, and of N, F or Cl in an O's place, lay on average 0.60 eV higher in r²SCAN than in the RPA with G₀W₀'s edge, and 0.42 higher in HSE06 (20 and 14% of G₀W₀'s gap). DD-PBE0's and HISS's differed from the RPA's by 2 and 4% of it (root mean squares). No energy or level of this defect in an amorphous film was compared with a measurement, so those and their trends with composition are unchecked. We found no sound measured energy of a peroxide of In, Ga or Zn. In crystals, the enthalpies of making Li₂O₂, SrO₂ and BaO₂ from their metals' oxides and O₂ were compared with measured ones, at 298 K and with r²SCAN's harmonic modes. HSE06's were too high by 0.29 eV for each added O (a root mean square; 49% of their size), which misses our bar of 0.2 eV, DD-PBE0's by 49%, HISS's by 41% and r²SCAN's by 27%. HSE06's changes between metals were off by 17% of the measured changes, within our bar of 50%. HSE06's gap of amorphous InGaZnO₄ is 21% under measured ones, and DD-PBE0's and HISS's are 8 to 9% over."], "members": [{"member": "In:Ga:Zn = 1:0:1, cooled at 10 K/ps", "note": "Over 12 of 14 sites, with a standard error of about 0.05. Hops were searched at 14 sites, which lets a form settle lower.", "HSE06, relaxed": 1.01}, {"member": "In:Ga:Zn = 2:1:2, cooled at 10 K/ps", "note": "Over 13 of 14 sites, with a standard error of about 0.06. Hops were searched at 14 sites, which lets a form settle lower.", "HSE06, relaxed": 1.08}, {"member": "In:Ga:Zn = 1:1:1, cooled at 10 K/ps", "note": "Over 27 of 32 sites, with a standard error of about 0.04. Hops were searched at 30 sites, which lets a form settle lower.", "HSE06, relaxed": 1.09}, {"member": "In:Ga:Zn = 1:2:1, cooled at 10 K/ps", "note": "Over 15 of 16 sites, with a standard error of about 0.08. Hops were searched at 16 sites, which lets a form settle lower.", "HSE06, relaxed": 1.08}, {"member": "In:Ga:Zn = 1:4:1, cooled at 10 K/ps", "note": "Over 16 of 16 sites, with a standard error of about 0.08. Hops were searched at 16 sites, which lets a form settle lower.", "HSE06, relaxed": 1.25}]}, {"quantity": "the mean over sites of the correlation energy U, which is the second electron's level less the first's, in eV", "methods_and_checks": ["Plane-wave PAW DFT in our DFT code, in periodic amorphous cells of about 72 metal atoms that a learned potential quenched and r²SCAN relaxed. r²SCAN found the structures, and the hybrids are single points there. DD-PBE0 has 1/ε∞ of exact exchange, and HISS is a double range-separated hybrid. Each site is an O that was chosen at random, apart from its cell's others. \"HSE06, relaxed\" is no single point, but has each structure converged again in HSE06. At each charge DFT relaxed starting structures about the site. Where a first round of those gave a form of the wanted sort, with an even number of electrons, a learned potential proposed more. The lowest form of that sort was taken, which needn't be the lowest in the cell. Where hops were searched, it then settled, step by step, into any lower minimum that it reaches with its charge kept, either over less than 0.2 eV or, if that minimum is no hop away, by a way no higher than its lowest hop. The film wasn't annealed about it. At −2 the added O is an oxide ion like the rest, and is taken to be the one that is left over when all O are matched to the perfect film's sites by the least movement. At 0 two O are bonded, as a peroxide. The first starts lay within about 3.5 Å of the chosen O, and were followed wherever they relaxed to. The charge −1, which has one hole within 4.2 Å of the added O, was searched from their forms. A single hole counts as trapped if two atoms have at least 0.45 of its spin in r²SCAN, by Hirshfeld's moments. r²SCAN tends to spread a hole, and to distort the film too little about it. It may find none where a hybrid would, and the hybrids' single points may bind one too weakly. That, or a missed form, would make the correlation energy U too low. So a hole was also relaxed in HSE06 directly, with the metals pushed back from one O near the defect, and the spin set there. It began from r²SCAN's lowest minimum, or from the form with no hole, and r²SCAN's starts may include its result. In \"HSE06, relaxed\", levels and comparisons between sites take the lower of the two forms, unless that hole went over 4.2 Å away. Where it's over 0.1 eV the lower, those comparisons leave out the other methods' values that involve this charge, as a film's means always do. They leave out those values in every method where HSE06's hole didn't stay at the defect, and r²SCAN's lies over 0.2 eV above one that spread or went elsewhere. A formation energy has the Fermi level at the same method's conduction edge, counts O from ½O₂ at rest, and has Kumagai and Oba's correction for a charge's images. A level (q/q′) is the Fermi level at which those charges' lowest forms tie. Unless they say otherwise, levels are counted from the same method's conduction edge in the perfect cell, with its atoms at rest, so a positive one is in the band. The valence edge is that cell's highest filled level, and a level under it means that the holes would rather be in the band. Two charges' forms may lie at different places, and what is calculated from both then includes the energy of that move. A site that has no such form, as one that traps nothing, has no value. Two sites that lead to one form count once. The methods share their sites, so they can agree on a difference that is only the sites' scatter. At 30 sites of ten such defects in three compositions, r²SCAN's search was repeated with up to twice the starts and other random shakes. Of their 55 forms, 51 kept their energy within 0.05 eV. The other four differed by 0.3 to 0.5 eV (20 to 35% of r²SCAN's mean gap), two each way, so a search can miss a lower form. In cells four times as large, relaxed again in r²SCAN at the lower cutoff and with no new search, 55 formation energies moved by 0.13 eV, and 39 levels by 0.12 (root mean squares; both about 9% of that gap). Those of charged added O, of two holes and of two trapped electrons moved by up to 0.5. At the same structures, 16 r²SCAN levels differed in VASP by 0.04 eV, and 47 formation energies by 0.08 (root mean squares; 3 and 6% of that gap). From each method's conduction edge, 27 two-electron levels of added O, and of N, F or Cl in an O's place, lay on average 0.60 eV higher in r²SCAN than in the RPA with G₀W₀'s edge, and 0.42 higher in HSE06 (20 and 14% of G₀W₀'s gap). DD-PBE0's and HISS's differed from the RPA's by 2 and 4% of it (root mean squares). No energy or level of this defect in an amorphous film was compared with a measurement, so those and their trends with composition are unchecked. We found no sound measured energy of a peroxide of In, Ga or Zn. In crystals, the enthalpies of making Li₂O₂, SrO₂ and BaO₂ from their metals' oxides and O₂ were compared with measured ones, at 298 K and with r²SCAN's harmonic modes. HSE06's were too high by 0.29 eV for each added O (a root mean square; 49% of their size), which misses our bar of 0.2 eV, DD-PBE0's by 49%, HISS's by 41% and r²SCAN's by 27%. HSE06's changes between metals were off by 17% of the measured changes, within our bar of 50%. HSE06's gap of amorphous InGaZnO₄ is 21% under measured ones, and DD-PBE0's and HISS's are 8 to 9% over."], "members": [{"member": "In:Ga:Zn = 1:0:1, cooled at 10 K/ps", "note": "Over 12 of 14 sites, with a standard error of about 0.09. Hops were searched at 14 sites, which lets a form settle lower.", "HSE06, relaxed": -0.76}, {"member": "In:Ga:Zn = 2:1:2, cooled at 10 K/ps", "note": "Over 13 of 14 sites, with a standard error of about 0.07. Hops were searched at 14 sites, which lets a form settle lower.", "HSE06, relaxed": -0.88}, {"member": "In:Ga:Zn = 1:1:1, cooled at 10 K/ps", "note": "Over 30 of 32 sites, with a standard error of about 0.08. Hops were searched at 30 sites, which lets a form settle lower.", "HSE06, relaxed": -0.81}, {"member": "In:Ga:Zn = 1:2:1, cooled at 10 K/ps", "note": "Over 16 of 16 sites, with a standard error of about 0.11. Hops were searched at 16 sites, which lets a form settle lower.", "HSE06, relaxed": -0.94}, {"member": "In:Ga:Zn = 1:4:1, cooled at 10 K/ps", "note": "Over 15 of 16 sites, with a standard error of about 0.12. Hops were searched at 16 sites, which lets a form settle lower.", "HSE06, relaxed": -0.78}]}, {"quantity": "the mean over sites of the formation energy at charge 0, in eV", "methods_and_checks": ["Plane-wave PAW DFT in our DFT code, in periodic amorphous cells of about 72 metal atoms that a learned potential quenched and r²SCAN relaxed. r²SCAN found the structures, and the hybrids are single points there. DD-PBE0 has 1/ε∞ of exact exchange, and HISS is a double range-separated hybrid. Each site is an O that was chosen at random, apart from its cell's others. \"HSE06, relaxed\" is no single point, but has each structure converged again in HSE06. At each charge DFT relaxed starting structures about the site. Where a first round of those gave a form of the wanted sort, with an even number of electrons, a learned potential proposed more. The lowest form of that sort was taken, which needn't be the lowest in the cell. Where hops were searched, it then settled, step by step, into any lower minimum that it reaches with its charge kept, either over less than 0.2 eV or, if that minimum is no hop away, by a way no higher than its lowest hop. The film wasn't annealed about it. At −2 the added O is an oxide ion like the rest, and is taken to be the one that is left over when all O are matched to the perfect film's sites by the least movement. At 0 two O are bonded, as a peroxide. The first starts lay within about 3.5 Å of the chosen O, and were followed wherever they relaxed to. The charge −1, which has one hole within 4.2 Å of the added O, was searched from their forms. A single hole counts as trapped if two atoms have at least 0.45 of its spin in r²SCAN, by Hirshfeld's moments. r²SCAN tends to spread a hole, and to distort the film too little about it. It may find none where a hybrid would, and the hybrids' single points may bind one too weakly. That, or a missed form, would make the correlation energy U too low. So a hole was also relaxed in HSE06 directly, with the metals pushed back from one O near the defect, and the spin set there. It began from r²SCAN's lowest minimum, or from the form with no hole, and r²SCAN's starts may include its result. In \"HSE06, relaxed\", levels and comparisons between sites take the lower of the two forms, unless that hole went over 4.2 Å away. Where it's over 0.1 eV the lower, those comparisons leave out the other methods' values that involve this charge, as a film's means always do. They leave out those values in every method where HSE06's hole didn't stay at the defect, and r²SCAN's lies over 0.2 eV above one that spread or went elsewhere. A formation energy has the Fermi level at the same method's conduction edge, counts O from ½O₂ at rest, and has Kumagai and Oba's correction for a charge's images. A level (q/q′) is the Fermi level at which those charges' lowest forms tie. Unless they say otherwise, levels are counted from the same method's conduction edge in the perfect cell, with its atoms at rest, so a positive one is in the band. The valence edge is that cell's highest filled level, and a level under it means that the holes would rather be in the band. Two charges' forms may lie at different places, and what is calculated from both then includes the energy of that move. A site that has no such form, as one that traps nothing, has no value. Two sites that lead to one form count once. The methods share their sites, so they can agree on a difference that is only the sites' scatter. At 30 sites of ten such defects in three compositions, r²SCAN's search was repeated with up to twice the starts and other random shakes. Of their 55 forms, 51 kept their energy within 0.05 eV. The other four differed by 0.3 to 0.5 eV (20 to 35% of r²SCAN's mean gap), two each way, so a search can miss a lower form. In cells four times as large, relaxed again in r²SCAN at the lower cutoff and with no new search, 55 formation energies moved by 0.13 eV, and 39 levels by 0.12 (root mean squares; both about 9% of that gap). Those of charged added O, of two holes and of two trapped electrons moved by up to 0.5. At the same structures, 16 r²SCAN levels differed in VASP by 0.04 eV, and 47 formation energies by 0.08 (root mean squares; 3 and 6% of that gap). From each method's conduction edge, 27 two-electron levels of added O, and of N, F or Cl in an O's place, lay on average 0.60 eV higher in r²SCAN than in the RPA with G₀W₀'s edge, and 0.42 higher in HSE06 (20 and 14% of G₀W₀'s gap). DD-PBE0's and HISS's differed from the RPA's by 2 and 4% of it (root mean squares). No energy or level of this defect in an amorphous film was compared with a measurement, so those and their trends with composition are unchecked. We found no sound measured energy of a peroxide of In, Ga or Zn. In crystals, the enthalpies of making Li₂O₂, SrO₂ and BaO₂ from their metals' oxides and O₂ were compared with measured ones, at 298 K and with r²SCAN's harmonic modes. HSE06's were too high by 0.29 eV for each added O (a root mean square; 49% of their size), which misses our bar of 0.2 eV, DD-PBE0's by 49%, HISS's by 41% and r²SCAN's by 27%. HSE06's changes between metals were off by 17% of the measured changes, within our bar of 50%. HSE06's gap of amorphous InGaZnO₄ is 21% under measured ones, and DD-PBE0's and HISS's are 8 to 9% over."], "members": [{"member": "In:Ga:Zn = 1:0:1, cooled at 10 K/ps", "note": "Over 12 of 14 sites, with a standard error of about 0.04. Hops were searched at 14 sites, which lets a form settle lower.", "r²SCAN": 0.68, "HSE06": 0.86, "DD-PBE0": 0.85, "HISS": 0.76, "HSE06, relaxed": 0.85}, {"member": "In:Ga:Zn = 2:1:2, cooled at 10 K/ps", "note": "Over 14 of 14 sites, with a standard error of about 0.06. Hops were searched at 14 sites, which lets a form settle lower.", "r²SCAN": 0.72, "HSE06": 0.89, "DD-PBE0": 0.88, "HISS": 0.81, "HSE06, relaxed": 0.88}, {"member": "In:Ga:Zn = 1:1:1, cooled at 10 K/ps", "note": "Over 32 of 32 sites, with a standard error of about 0.04. Hops were searched at 30 sites, which lets a form settle lower.", "r²SCAN": 0.79, "HSE06": 0.97, "DD-PBE0": 0.96, "HISS": 0.89, "HSE06, relaxed": 0.96}, {"member": "In:Ga:Zn = 1:2:1, cooled at 10 K/ps", "note": "Over 16 of 16 sites, with a standard error of about 0.06. Hops were searched at 16 sites, which lets a form settle lower.", "r²SCAN": 0.78, "HSE06": 0.93, "DD-PBE0": 0.91, "HISS": 0.83, "HSE06, relaxed": 0.92}, {"member": "In:Ga:Zn = 1:4:1, cooled at 10 K/ps", "note": "Over 15 of 16 sites, with a standard error of about 0.08. Hops were searched at 16 sites, which lets a form settle lower.", "r²SCAN": 0.75, "HSE06": 0.93, "DD-PBE0": 0.92, "HISS": 0.87, "HSE06, relaxed": 0.92}], "agreement": {"margin": 0.12, "all methods": {"on_each_member's_sign": {"agree": 5, "disagree": 0}, "on_each_pair's_order": {"agree": 0, "disagree": 0, "too_close_to_tell": 10}}, "HSE06 against r²SCAN": {"on_each_member's_sign": {"agree": 5, "disagree": 0}, "on_each_pair's_order": {"agree": 0, "disagree": 0, "too_close_to_tell": 10}, "mean_difference": 0.172, "mean_absolute_difference_as_percent_of_the_mean_size": 23.1, "mean_absolute_difference_in_changes_between_members_as_percent_of_their_mean_size": null}, "DD-PBE0 against r²SCAN": {"on_each_member's_sign": {"agree": 5, "disagree": 0}, "on_each_pair's_order": {"agree": 0, "disagree": 0, "too_close_to_tell": 10}, "mean_difference": 0.16, "mean_absolute_difference_as_percent_of_the_mean_size": 21.5, "mean_absolute_difference_in_changes_between_members_as_percent_of_their_mean_size": null}, "HISS against r²SCAN": {"on_each_member's_sign": {"agree": 5, "disagree": 0}, "on_each_pair's_order": {"agree": 0, "disagree": 0, "too_close_to_tell": 10}, "mean_difference": 0.088, "mean_absolute_difference_as_percent_of_the_mean_size": 11.8, "mean_absolute_difference_in_changes_between_members_as_percent_of_their_mean_size": null}, "HSE06, relaxed against r²SCAN": {"on_each_member's_sign": {"agree": 5, "disagree": 0}, "on_each_pair's_order": {"agree": 0, "disagree": 0, "too_close_to_tell": 10}, "mean_difference": 0.162, "mean_absolute_difference_as_percent_of_the_mean_size": 21.8, "mean_absolute_difference_in_changes_between_members_as_percent_of_their_mean_size": null}}}, {"quantity": "the mean over sites of the formation energy at charge −1, in eV", "methods_and_checks": ["Plane-wave PAW DFT in our DFT code, in periodic amorphous cells of about 72 metal atoms that a learned potential quenched and r²SCAN relaxed. r²SCAN found the structures, and the hybrids are single points there. DD-PBE0 has 1/ε∞ of exact exchange, and HISS is a double range-separated hybrid. Each site is an O that was chosen at random, apart from its cell's others. \"HSE06, relaxed\" is no single point, but has each structure converged again in HSE06. At each charge DFT relaxed starting structures about the site. Where a first round of those gave a form of the wanted sort, with an even number of electrons, a learned potential proposed more. The lowest form of that sort was taken, which needn't be the lowest in the cell. Where hops were searched, it then settled, step by step, into any lower minimum that it reaches with its charge kept, either over less than 0.2 eV or, if that minimum is no hop away, by a way no higher than its lowest hop. The film wasn't annealed about it. At −2 the added O is an oxide ion like the rest, and is taken to be the one that is left over when all O are matched to the perfect film's sites by the least movement. At 0 two O are bonded, as a peroxide. The first starts lay within about 3.5 Å of the chosen O, and were followed wherever they relaxed to. The charge −1, which has one hole within 4.2 Å of the added O, was searched from their forms. A single hole counts as trapped if two atoms have at least 0.45 of its spin in r²SCAN, by Hirshfeld's moments. r²SCAN tends to spread a hole, and to distort the film too little about it. It may find none where a hybrid would, and the hybrids' single points may bind one too weakly. That, or a missed form, would make the correlation energy U too low. So a hole was also relaxed in HSE06 directly, with the metals pushed back from one O near the defect, and the spin set there. It began from r²SCAN's lowest minimum, or from the form with no hole, and r²SCAN's starts may include its result. In \"HSE06, relaxed\", levels and comparisons between sites take the lower of the two forms, unless that hole went over 4.2 Å away. Where it's over 0.1 eV the lower, those comparisons leave out the other methods' values that involve this charge, as a film's means always do. They leave out those values in every method where HSE06's hole didn't stay at the defect, and r²SCAN's lies over 0.2 eV above one that spread or went elsewhere. A formation energy has the Fermi level at the same method's conduction edge, counts O from ½O₂ at rest, and has Kumagai and Oba's correction for a charge's images. A level (q/q′) is the Fermi level at which those charges' lowest forms tie. Unless they say otherwise, levels are counted from the same method's conduction edge in the perfect cell, with its atoms at rest, so a positive one is in the band. The valence edge is that cell's highest filled level, and a level under it means that the holes would rather be in the band. Two charges' forms may lie at different places, and what is calculated from both then includes the energy of that move. A site that has no such form, as one that traps nothing, has no value. Two sites that lead to one form count once. The methods share their sites, so they can agree on a difference that is only the sites' scatter. At 30 sites of ten such defects in three compositions, r²SCAN's search was repeated with up to twice the starts and other random shakes. Of their 55 forms, 51 kept their energy within 0.05 eV. The other four differed by 0.3 to 0.5 eV (20 to 35% of r²SCAN's mean gap), two each way, so a search can miss a lower form. In cells four times as large, relaxed again in r²SCAN at the lower cutoff and with no new search, 55 formation energies moved by 0.13 eV, and 39 levels by 0.12 (root mean squares; both about 9% of that gap). Those of charged added O, of two holes and of two trapped electrons moved by up to 0.5. At the same structures, 16 r²SCAN levels differed in VASP by 0.04 eV, and 47 formation energies by 0.08 (root mean squares; 3 and 6% of that gap). From each method's conduction edge, 27 two-electron levels of added O, and of N, F or Cl in an O's place, lay on average 0.60 eV higher in r²SCAN than in the RPA with G₀W₀'s edge, and 0.42 higher in HSE06 (20 and 14% of G₀W₀'s gap). DD-PBE0's and HISS's differed from the RPA's by 2 and 4% of it (root mean squares). No energy or level of this defect in an amorphous film was compared with a measurement, so those and their trends with composition are unchecked. We found no sound measured energy of a peroxide of In, Ga or Zn. In crystals, the enthalpies of making Li₂O₂, SrO₂ and BaO₂ from their metals' oxides and O₂ were compared with measured ones, at 298 K and with r²SCAN's harmonic modes. HSE06's were too high by 0.29 eV for each added O (a root mean square; 49% of their size), which misses our bar of 0.2 eV, DD-PBE0's by 49%, HISS's by 41% and r²SCAN's by 27%. HSE06's changes between metals were off by 17% of the measured changes, within our bar of 50%. HSE06's gap of amorphous InGaZnO₄ is 21% under measured ones, and DD-PBE0's and HISS's are 8 to 9% over."], "members": [{"member": "In:Ga:Zn = 1:0:1, cooled at 10 K/ps", "note": "Over 12 of 14 sites, with a standard error of about 0.05. Hops were searched at 14 sites, which lets a form settle lower.", "HSE06, relaxed": 0.61}, {"member": "In:Ga:Zn = 2:1:2, cooled at 10 K/ps", "note": "Over 14 of 14 sites, with a standard error of about 0.04. Hops were searched at 14 sites, which lets a form settle lower.", "HSE06, relaxed": 0.52}, {"member": "In:Ga:Zn = 1:1:1, cooled at 10 K/ps", "note": "Over 28 of 32 sites, with a standard error of about 0.05. Hops were searched at 30 sites, which lets a form settle lower.", "HSE06, relaxed": 0.28}, {"member": "In:Ga:Zn = 1:2:1, cooled at 10 K/ps", "note": "Over 15 of 16 sites, with a standard error of about 0.07. Hops were searched at 16 sites, which lets a form settle lower.", "HSE06, relaxed": 0.18}, {"member": "In:Ga:Zn = 1:4:1, cooled at 10 K/ps", "note": "Over 16 of 16 sites, with a standard error of about 0.08. Hops were searched at 16 sites, which lets a form settle lower.", "HSE06, relaxed": -0.06}]}, {"quantity": "the mean over sites of the formation energy at charge −2, in eV", "methods_and_checks": ["Plane-wave PAW DFT in our DFT code, in periodic amorphous cells of about 72 metal atoms that a learned potential quenched and r²SCAN relaxed. r²SCAN found the structures, and the hybrids are single points there. DD-PBE0 has 1/ε∞ of exact exchange, and HISS is a double range-separated hybrid. Each site is an O that was chosen at random, apart from its cell's others. \"HSE06, relaxed\" is no single point, but has each structure converged again in HSE06. At each charge DFT relaxed starting structures about the site. Where a first round of those gave a form of the wanted sort, with an even number of electrons, a learned potential proposed more. The lowest form of that sort was taken, which needn't be the lowest in the cell. Where hops were searched, it then settled, step by step, into any lower minimum that it reaches with its charge kept, either over less than 0.2 eV or, if that minimum is no hop away, by a way no higher than its lowest hop. The film wasn't annealed about it. At −2 the added O is an oxide ion like the rest, and is taken to be the one that is left over when all O are matched to the perfect film's sites by the least movement. At 0 two O are bonded, as a peroxide. The first starts lay within about 3.5 Å of the chosen O, and were followed wherever they relaxed to. The charge −1, which has one hole within 4.2 Å of the added O, was searched from their forms. A single hole counts as trapped if two atoms have at least 0.45 of its spin in r²SCAN, by Hirshfeld's moments. r²SCAN tends to spread a hole, and to distort the film too little about it. It may find none where a hybrid would, and the hybrids' single points may bind one too weakly. That, or a missed form, would make the correlation energy U too low. So a hole was also relaxed in HSE06 directly, with the metals pushed back from one O near the defect, and the spin set there. It began from r²SCAN's lowest minimum, or from the form with no hole, and r²SCAN's starts may include its result. In \"HSE06, relaxed\", levels and comparisons between sites take the lower of the two forms, unless that hole went over 4.2 Å away. Where it's over 0.1 eV the lower, those comparisons leave out the other methods' values that involve this charge, as a film's means always do. They leave out those values in every method where HSE06's hole didn't stay at the defect, and r²SCAN's lies over 0.2 eV above one that spread or went elsewhere. A formation energy has the Fermi level at the same method's conduction edge, counts O from ½O₂ at rest, and has Kumagai and Oba's correction for a charge's images. A level (q/q′) is the Fermi level at which those charges' lowest forms tie. Unless they say otherwise, levels are counted from the same method's conduction edge in the perfect cell, with its atoms at rest, so a positive one is in the band. The valence edge is that cell's highest filled level, and a level under it means that the holes would rather be in the band. Two charges' forms may lie at different places, and what is calculated from both then includes the energy of that move. A site that has no such form, as one that traps nothing, has no value. Two sites that lead to one form count once. The methods share their sites, so they can agree on a difference that is only the sites' scatter. At 30 sites of ten such defects in three compositions, r²SCAN's search was repeated with up to twice the starts and other random shakes. Of their 55 forms, 51 kept their energy within 0.05 eV. The other four differed by 0.3 to 0.5 eV (20 to 35% of r²SCAN's mean gap), two each way, so a search can miss a lower form. In cells four times as large, relaxed again in r²SCAN at the lower cutoff and with no new search, 55 formation energies moved by 0.13 eV, and 39 levels by 0.12 (root mean squares; both about 9% of that gap). Those of charged added O, of two holes and of two trapped electrons moved by up to 0.5. At the same structures, 16 r²SCAN levels differed in VASP by 0.04 eV, and 47 formation energies by 0.08 (root mean squares; 3 and 6% of that gap). From each method's conduction edge, 27 two-electron levels of added O, and of N, F or Cl in an O's place, lay on average 0.60 eV higher in r²SCAN than in the RPA with G₀W₀'s edge, and 0.42 higher in HSE06 (20 and 14% of G₀W₀'s gap). DD-PBE0's and HISS's differed from the RPA's by 2 and 4% of it (root mean squares). No energy or level of this defect in an amorphous film was compared with a measurement, so those and their trends with composition are unchecked. We found no sound measured energy of a peroxide of In, Ga or Zn. In crystals, the enthalpies of making Li₂O₂, SrO₂ and BaO₂ from their metals' oxides and O₂ were compared with measured ones, at 298 K and with r²SCAN's harmonic modes. HSE06's were too high by 0.29 eV for each added O (a root mean square; 49% of their size), which misses our bar of 0.2 eV, DD-PBE0's by 49%, HISS's by 41% and r²SCAN's by 27%. HSE06's changes between metals were off by 17% of the measured changes, within our bar of 50%. HSE06's gap of amorphous InGaZnO₄ is 21% under measured ones, and DD-PBE0's and HISS's are 8 to 9% over."], "members": [{"member": "In:Ga:Zn = 1:0:1, cooled at 10 K/ps", "note": "Over 12 of 14 sites, with a standard error of about 0.08. Hops were searched at 14 sites, which lets a form settle lower.", "r²SCAN": -0.22, "HSE06": -0.33, "DD-PBE0": -0.93, "HISS": -1.29, "HSE06, relaxed": -0.41}, {"member": "In:Ga:Zn = 2:1:2, cooled at 10 K/ps", "note": "Over 13 of 14 sites, with a standard error of about 0.08. Hops were searched at 14 sites, which lets a form settle lower.", "r²SCAN": -0.56, "HSE06": -0.68, "DD-PBE0": -1.42, "HISS": -1.6, "HSE06, relaxed": -0.76}, {"member": "In:Ga:Zn = 1:1:1, cooled at 10 K/ps", "note": "Over 27 of 32 sites, with a standard error of about 0.07. Hops were searched at 30 sites, which lets a form settle lower.", "r²SCAN": -0.97, "HSE06": -1.13, "DD-PBE0": -1.95, "HISS": -2.05, "HSE06, relaxed": -1.19}, {"member": "In:Ga:Zn = 1:2:1, cooled at 10 K/ps", "note": "Over 15 of 16 sites, with a standard error of about 0.09. Hops were searched at 16 sites, which lets a form settle lower.", "r²SCAN": -1.25, "HSE06": -1.46, "DD-PBE0": -2.38, "HISS": -2.39, "HSE06, relaxed": -1.52}, {"member": "In:Ga:Zn = 1:4:1, cooled at 10 K/ps", "note": "Over 15 of 16 sites, with a standard error of about 0.12. Hops were searched at 16 sites, which lets a form settle lower.", "r²SCAN": -1.58, "HSE06": -1.79, "DD-PBE0": -2.78, "HISS": -2.75, "HSE06, relaxed": -1.85}], "agreement": {"margin": 0.17, "all methods": {"on_each_member's_sign": {"agree": 5, "disagree": 0}, "on_each_pair's_order": {"agree": 10, "disagree": 0}}, "HSE06 against r²SCAN": {"on_each_member's_sign": {"agree": 5, "disagree": 0}, "on_each_pair's_order": {"agree": 10, "disagree": 0}, "mean_difference": -0.162, "mean_absolute_difference_as_percent_of_the_mean_size": 17.7, "mean_absolute_difference_in_changes_between_members_as_percent_of_their_mean_size": 8.5}, "DD-PBE0 against r²SCAN": {"on_each_member's_sign": {"agree": 5, "disagree": 0}, "on_each_pair's_order": {"agree": 10, "disagree": 0}, "mean_difference": -0.976, "mean_absolute_difference_as_percent_of_the_mean_size": 106.6, "mean_absolute_difference_in_changes_between_members_as_percent_of_their_mean_size": 36.7}, "HISS against r²SCAN": {"on_each_member's_sign": {"agree": 5, "disagree": 0}, "on_each_pair's_order": {"agree": 10, "disagree": 0}, "mean_difference": -1.1, "mean_absolute_difference_as_percent_of_the_mean_size": 120.1, "mean_absolute_difference_in_changes_between_members_as_percent_of_their_mean_size": 9.7}, "HSE06, relaxed against r²SCAN": {"on_each_member's_sign": {"agree": 5, "disagree": 0}, "on_each_pair's_order": {"agree": 10, "disagree": 0}, "mean_difference": -0.23, "mean_absolute_difference_as_percent_of_the_mean_size": 25.1, "mean_absolute_difference_in_changes_between_members_as_percent_of_their_mean_size": 6.7}}}]}